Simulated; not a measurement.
{"series": "XPS shifts: single H atoms in oxygen vacancies in amorphous InGaZnO₄ of low density (5.24 g/cm³)", "what_changes": "the site", "about": "These values are gathered from the members' own records, and the series may have further members that aren't given here. A pair of members is compared in the methods that have both. The methods disagree on it if two put it in opposite orders, each by more than any stated margin, and it's otherwise too close to tell if one is within that margin. Signs are counted likewise. A percentage is null where the mean size is within the margin. Agreement between methods doesn't show that they're right.", "quantities": [{"quantity": "the change from the perfect film in the mean initial-state shift of the O within 4 Å of the defect at charge −1 (with two electrons trapped on metals), in eV", "methods_and_checks": ["Plane-wave PAW DFT in VASP 6.6.1, with the potentials In_d, Ga_d_GW, Zn, O and H, at 450 eV, in a periodic amorphous cell of about 72 metal atoms, made self-consistent at the one k-point (¼, ¼, ¼). Each run begins with a rough one in PBEsol, which in a charged cell gives a BRMIX warning, as it starts from neutral atoms. Every run is a single point at a structure that r²SCAN relaxed in our DFT code, in a cell that a learned potential had quenched. A defect's structure is a minimum from a search about one site. It needn't be the lowest there, nor its charge the stable one. The cell has one defect for about 100 O, and a uniform background cancels any charge. Its O are matched to the perfect film's by the least movement, which also names any vacant site, and a distance from the defect is from the nearest of that site and its H. r²SCAN and LAK are meta-GGAs, and HSE06 is a screened hybrid. A shift is a core electron's binding energy, as XPS sees it, less its element's mean in the perfect cell. An initial-state shift has no hole, and is that of the depth of r²SCAN's 1s level, for the metals too. A shift with the hole comes from the cost in total energy of taking an electron from one atom's O 1s, In 3d, Ga 2p or Zn 2p shell and out of the cell, while the valence electrons relax, without spin, and the atoms and the other core electrons are held. That cost less the 1s level's depth is set against its mean over eight O, or two atoms of that metal, drawn at random from the perfect cell, and the difference is added to the initial-state shift. A defect's cell is aligned with the perfect one on the levels of the half of the atoms that lie furthest from the defect. The atoms described are any hydroxyl's O, the nearest metal to any H on metal and, where electrons are trapped, the nearby metal or pair of metals whose spheres gain most s electrons in r²SCAN. Beside an H, those must also match the metals that hold the electrons in our DFT code. If that leaves no O or no metal, the most changed one is added, which is that within 4 Å whose 1s level the defect moves most, up or down. In, Ga and Zn count as bonded to O within 2.65, 2.35 and 2.5 Å, and to H within 2.45, 2.2 and 2.25, and H to O within 1.3. An initial-state shift can have the wrong sign beside a defect: in our first 450 or so defects, r²SCAN's hole added 0.4 to 1.0 eV at a hydroxyl, and took 0.3 to 1.0 eV from a metal with trapped electrons, 0.2 ± 0.1 from a hydride's metal and 0.1 ± 0.2 from an O beside a vacancy. Beside a charged defect that was alone, with no free carriers, the shifts would be roughly 0.2 eV higher for each positive charge and lower for each negative one, which can be 100% of them, and that isn't added. The few drawn atoms leave the zero of the shifts with a hole unsure by about 0.04 eV, or 8% of a shift of 0.5 eV. In five defects' cells, a cutoff of 600 eV or four k-points moved r²SCAN's shifts by at most 0.01 eV, or 2% of their mean size. Between gases, such shifts were within about 5% of those of PySCF with all electrons, though each metal had only two or three gases. No larger cell was tried, and no second code has repeated a film. Against hydroxyls' measured O 1s shifts in eight crystalline hydroxides and oxyhydroxides, r²SCAN's were 14% (0.16 eV) off on average, mostly too small, which passes our bar of 25%. LAK's and HSE06's were 12% off. In amorphous InGaZnO₄, ZnGa₂O₄ and ZnAl₂O₄, seven separations of O 1s from a metal's line, less the same in that metal's own oxide, were 92% (0.23 eV) off in r²SCAN, which misses that bar, though the sources themselves scatter by 0.1 to 0.3 eV. The shifts of metal–metal bonds in GaSe and InSe had the right sign and were 33% too small, but are too few for a test. No shift at a vacancy or a hydride was checked."], "members": [{"member": "cell 1, site 110", "note": "Its form is shallow in r²SCAN, and may ionise in a larger cell. Its form is of a sort that in HSE06 is almost never as stable as charge +1, except in Ga-rich films with no In."}, {"member": "cell 1, site 128", "note": "Its form lies over another that a wider search found at its site. Its form is of a sort that in HSE06 is almost never as stable as charge +1, except in Ga-rich films with no In.", "r²SCAN": -0.08}, {"note": "Its form is of a sort that in HSE06 is almost never as stable as charge +1, except in Ga-rich films with no In."}, {"member": "cell 1, site 167", "note": "Its form is of a sort that in HSE06 is almost never as stable as charge +1, except in Ga-rich films with no In.", "r²SCAN": -0.22}, {"member": "cell 2, site 101", "note": "Its form is shallow in r²SCAN, and may ionise in a larger cell. Its form is of a sort that in HSE06 is almost never as stable as charge +1, except in Ga-rich films with no In."}, {"member": "cell 2, site 117", "note": "Its form is shallow in r²SCAN, and may ionise in a larger cell. Its form lies over another that a wider search found at its site. Its form is of a sort that in HSE06 is almost never as stable as charge +1, except in Ga-rich films with no In.", "r²SCAN": -0.14}, {"member": "cell 2, site 117, from a later search", "note": "Its form is of a sort that in HSE06 is almost never as stable as charge +1, except in Ga-rich films with no In."}, {"member": "cell 2, site 87", "note": "Its form lies over another that a wider search found at its site. Its form is of a sort that in HSE06 is almost never as stable as charge +1, except in Ga-rich films with no In.", "r²SCAN": 0.03}, {"member": "cell 2, site 87, from a later search", "note": "Its form is shallow in r²SCAN, and may ionise in a larger cell. Its form is of a sort that in HSE06 is almost never as stable as charge +1, except in Ga-rich films with no In.", "r²SCAN": 0.01}, {"member": "cell 3, site 140", "note": "Its form is shallow in r²SCAN, and may ionise in a larger cell. Its form lies over another that a wider search found at its site. Its form is of a sort that in HSE06 is almost never as stable as charge +1, except in Ga-rich films with no In.", "r²SCAN": 0.0}, {"member": "cell 3, site 144", "note": "Its form is of a sort that in HSE06 is almost never as stable as charge +1, except in Ga-rich films with no In.", "r²SCAN": -0.19}, {"member": "cell 3, site 156", "note": "Its form lies over another that a wider search found at its site. Its form is of a sort that in HSE06 is almost never as stable as charge +1, except in Ga-rich films with no In."}, {"member": "cell 4, site 124", "note": "Its form is shallow in r²SCAN, and may ionise in a larger cell. Its form is of a sort that in HSE06 is almost never as stable as charge +1, except in Ga-rich films with no In.", "r²SCAN": -0.04}, {"member": "cell 4, site 93", "note": "Its form is shallow in r²SCAN, and may ionise in a larger cell. Its form lies over another that a wider search found at its site. Its form is of a sort that in HSE06 is almost never as stable as charge +1, except in Ga-rich films with no In."}, {"member": "cell 4, site 95", "note": "Its form leaves a lasting rearrangement of the film. Its form is of a sort that in HSE06 is almost never as stable as charge +1, except in Ga-rich films with no In.", "r²SCAN": 0.06}, {"member": "cell 5, site 109", "note": "Its form is of a sort that in HSE06 is almost never as stable as charge +1, except in Ga-rich films with no In.", "r²SCAN": 0.24}, {"member": "cell 5, site 151", "note": "Its form is of a sort that in HSE06 is almost never as stable as charge +1, except in Ga-rich films with no In.", "r²SCAN": -0.2}, {"member": "cell 5, site 98", "note": "Its form is shallow in r²SCAN, and may ionise in a larger cell. Its form lies over another that a wider search found at its site. Its form is of a sort that in HSE06 is almost never as stable as charge +1, except in Ga-rich films with no In.", "r²SCAN": 0.02}, {"member": "cell 5, site 98, from a later search", "note": "Its form is shallow in r²SCAN, and may ionise in a larger cell. Its form is of a sort that in HSE06 is almost never as stable as charge +1, except in Ga-rich films with no In.", "r²SCAN": -0.19}, {"member": "cell 6, site 159", "note": "Its form leaves a lasting rearrangement of the film. Its form is of a sort that in HSE06 is almost never as stable as charge +1, except in Ga-rich films with no In.", "r²SCAN": -0.01}, {"member": "cell 6, site 162", "note": "Its form lies over another that a wider search found at its site. Its form is of a sort that in HSE06 is almost never as stable as charge +1, except in Ga-rich films with no In.", "r²SCAN": 0.1}, {"member": "cell 6, site 162, from a later search", "note": "Its form lies over another that a wider search found at its site. Its form is of a sort that in HSE06 is almost never as stable as charge +1, except in Ga-rich films with no In.", "r²SCAN": -0.03}, {"member": "cell 6, site 94", "note": "Its form is of a sort that in HSE06 is almost never as stable as charge +1, except in Ga-rich films with no In.", "r²SCAN": -0.19}, {"member": "cell 7, site 102", "note": "Its form is shallow in r²SCAN, and may ionise in a larger cell. Its form lies over another that a wider search found at its site. Its form is of a sort that in HSE06 is almost never as stable as charge +1, except in Ga-rich films with no In.", "r²SCAN": -0.1}, {"member": "cell 7, site 142", "note": "Its form is shallow in r²SCAN, and may ionise in a larger cell. Its form leaves a lasting rearrangement of the film. Its form lies over another that a wider search found at its site. Its form is of a sort that in HSE06 is almost never as stable as charge +1, except in Ga-rich films with no In."}, {"member": "cell 7, site 142, from a later search", "note": "Its form is of a sort that in HSE06 is almost never as stable as charge +1, except in Ga-rich films with no In.", "r²SCAN": -0.17}, {"member": "cell 7, site 77", "note": "Its form lies over another that a wider search found at its site. Its form is of a sort that in HSE06 is almost never as stable as charge +1, except in Ga-rich films with no In.", "r²SCAN": 0.0}, {"member": "cell 8, site 117", "note": "Its form is of a sort that in HSE06 is almost never as stable as charge +1, except in Ga-rich films with no In.", "r²SCAN": -0.02}, {"member": "cell 8, site 75", "note": "Its form is of a sort that in HSE06 is almost never as stable as charge +1, except in Ga-rich films with no In.", "r²SCAN": 0.07}, {"member": "cell 8, site 78", "note": "Its form is shallow in r²SCAN, and may ionise in a larger cell. Its form lies over another that a wider search found at its site. Its form is of a sort that in HSE06 is almost never as stable as charge +1, except in Ga-rich films with no In.", "r²SCAN": -0.21}]}, {"quantity": "the change from the perfect film in the number of the cell's O with an initial-state shift of over +0.8 eV at charge −1 (with two electrons trapped on metals)", "methods_and_checks": ["Plane-wave PAW DFT in VASP 6.6.1, with the potentials In_d, Ga_d_GW, Zn, O and H, at 450 eV, in a periodic amorphous cell of about 72 metal atoms, made self-consistent at the one k-point (¼, ¼, ¼). Each run begins with a rough one in PBEsol, which in a charged cell gives a BRMIX warning, as it starts from neutral atoms. Every run is a single point at a structure that r²SCAN relaxed in our DFT code, in a cell that a learned potential had quenched. A defect's structure is a minimum from a search about one site. It needn't be the lowest there, nor its charge the stable one. The cell has one defect for about 100 O, and a uniform background cancels any charge. Its O are matched to the perfect film's by the least movement, which also names any vacant site, and a distance from the defect is from the nearest of that site and its H. r²SCAN and LAK are meta-GGAs, and HSE06 is a screened hybrid. A shift is a core electron's binding energy, as XPS sees it, less its element's mean in the perfect cell. An initial-state shift has no hole, and is that of the depth of r²SCAN's 1s level, for the metals too. A shift with the hole comes from the cost in total energy of taking an electron from one atom's O 1s, In 3d, Ga 2p or Zn 2p shell and out of the cell, while the valence electrons relax, without spin, and the atoms and the other core electrons are held. That cost less the 1s level's depth is set against its mean over eight O, or two atoms of that metal, drawn at random from the perfect cell, and the difference is added to the initial-state shift. A defect's cell is aligned with the perfect one on the levels of the half of the atoms that lie furthest from the defect. The atoms described are any hydroxyl's O, the nearest metal to any H on metal and, where electrons are trapped, the nearby metal or pair of metals whose spheres gain most s electrons in r²SCAN. Beside an H, those must also match the metals that hold the electrons in our DFT code. If that leaves no O or no metal, the most changed one is added, which is that within 4 Å whose 1s level the defect moves most, up or down. In, Ga and Zn count as bonded to O within 2.65, 2.35 and 2.5 Å, and to H within 2.45, 2.2 and 2.25, and H to O within 1.3. An initial-state shift can have the wrong sign beside a defect: in our first 450 or so defects, r²SCAN's hole added 0.4 to 1.0 eV at a hydroxyl, and took 0.3 to 1.0 eV from a metal with trapped electrons, 0.2 ± 0.1 from a hydride's metal and 0.1 ± 0.2 from an O beside a vacancy. Beside a charged defect that was alone, with no free carriers, the shifts would be roughly 0.2 eV higher for each positive charge and lower for each negative one, which can be 100% of them, and that isn't added. The few drawn atoms leave the zero of the shifts with a hole unsure by about 0.04 eV, or 8% of a shift of 0.5 eV. In five defects' cells, a cutoff of 600 eV or four k-points moved r²SCAN's shifts by at most 0.01 eV, or 2% of their mean size. Between gases, such shifts were within about 5% of those of PySCF with all electrons, though each metal had only two or three gases. No larger cell was tried, and no second code has repeated a film. Against hydroxyls' measured O 1s shifts in eight crystalline hydroxides and oxyhydroxides, r²SCAN's were 14% (0.16 eV) off on average, mostly too small, which passes our bar of 25%. LAK's and HSE06's were 12% off. In amorphous InGaZnO₄, ZnGa₂O₄ and ZnAl₂O₄, seven separations of O 1s from a metal's line, less the same in that metal's own oxide, were 92% (0.23 eV) off in r²SCAN, which misses that bar, though the sources themselves scatter by 0.1 to 0.3 eV. The shifts of metal–metal bonds in GaSe and InSe had the right sign and were 33% too small, but are too few for a test. No shift at a vacancy or a hydride was checked."], "members": [{"member": "cell 1, site 110", "note": "Its form is shallow in r²SCAN, and may ionise in a larger cell. Its form is of a sort that in HSE06 is almost never as stable as charge +1, except in Ga-rich films with no In.", "r²SCAN": 0.0}, {"member": "cell 1, site 128", "note": "Its form lies over another that a wider search found at its site. Its form is of a sort that in HSE06 is almost never as stable as charge +1, except in Ga-rich films with no In.", "r²SCAN": 0.0}, {"note": "Its form is of a sort that in HSE06 is almost never as stable as charge +1, except in Ga-rich films with no In.", "r²SCAN": 0.0}, {"member": "cell 1, site 167", "note": "Its form is of a sort that in HSE06 is almost never as stable as charge +1, except in Ga-rich films with no In.", "r²SCAN": 0.0}, {"member": "cell 2, site 101", "note": "Its form is shallow in r²SCAN, and may ionise in a larger cell. Its form is of a sort that in HSE06 is almost never as stable as charge +1, except in Ga-rich films with no In.", "r²SCAN": 0.0}, {"member": "cell 2, site 117", "note": "Its form is shallow in r²SCAN, and may ionise in a larger cell. Its form lies over another that a wider search found at its site. Its form is of a sort that in HSE06 is almost never as stable as charge +1, except in Ga-rich films with no In.", "r²SCAN": 0.0}, {"member": "cell 2, site 117, from a later search", "note": "Its form is of a sort that in HSE06 is almost never as stable as charge +1, except in Ga-rich films with no In.", "r²SCAN": 0.0}, {"member": "cell 2, site 87", "note": "Its form lies over another that a wider search found at its site. Its form is of a sort that in HSE06 is almost never as stable as charge +1, except in Ga-rich films with no In.", "r²SCAN": 0.0}, {"member": "cell 2, site 87, from a later search", "note": "Its form is shallow in r²SCAN, and may ionise in a larger cell. Its form is of a sort that in HSE06 is almost never as stable as charge +1, except in Ga-rich films with no In.", "r²SCAN": -1.0}, {"member": "cell 3, site 140", "note": "Its form is shallow in r²SCAN, and may ionise in a larger cell. Its form lies over another that a wider search found at its site. Its form is of a sort that in HSE06 is almost never as stable as charge +1, except in Ga-rich films with no In.", "r²SCAN": -3.0}, {"member": "cell 3, site 144", "note": "Its form is of a sort that in HSE06 is almost never as stable as charge +1, except in Ga-rich films with no In.", "r²SCAN": -2.0}, {"member": "cell 3, site 156", "note": "Its form lies over another that a wider search found at its site. Its form is of a sort that in HSE06 is almost never as stable as charge +1, except in Ga-rich films with no In.", "r²SCAN": 0.0}, {"member": "cell 4, site 124", "note": "Its form is shallow in r²SCAN, and may ionise in a larger cell. Its form is of a sort that in HSE06 is almost never as stable as charge +1, except in Ga-rich films with no In.", "r²SCAN": 0.0}, {"member": "cell 4, site 93", "note": "Its form is shallow in r²SCAN, and may ionise in a larger cell. Its form lies over another that a wider search found at its site. Its form is of a sort that in HSE06 is almost never as stable as charge +1, except in Ga-rich films with no In.", "r²SCAN": 0.0}, {"member": "cell 4, site 95", "note": "Its form leaves a lasting rearrangement of the film. Its form is of a sort that in HSE06 is almost never as stable as charge +1, except in Ga-rich films with no In.", "r²SCAN": -3.0}, {"member": "cell 5, site 109", "note": "Its form is of a sort that in HSE06 is almost never as stable as charge +1, except in Ga-rich films with no In.", "r²SCAN": 0.0}, {"member": "cell 5, site 151", "note": "Its form is of a sort that in HSE06 is almost never as stable as charge +1, except in Ga-rich films with no In.", "r²SCAN": 0.0}, {"member": "cell 5, site 98", "note": "Its form is shallow in r²SCAN, and may ionise in a larger cell. Its form lies over another that a wider search found at its site. Its form is of a sort that in HSE06 is almost never as stable as charge +1, except in Ga-rich films with no In.", "r²SCAN": 1.0}, {"member": "cell 5, site 98, from a later search", "note": "Its form is shallow in r²SCAN, and may ionise in a larger cell. Its form is of a sort that in HSE06 is almost never as stable as charge +1, except in Ga-rich films with no In.", "r²SCAN": 0.0}, {"member": "cell 6, site 159", "note": "Its form leaves a lasting rearrangement of the film. Its form is of a sort that in HSE06 is almost never as stable as charge +1, except in Ga-rich films with no In.", "r²SCAN": -2.0}, {"member": "cell 6, site 162", "note": "Its form lies over another that a wider search found at its site. Its form is of a sort that in HSE06 is almost never as stable as charge +1, except in Ga-rich films with no In.", "r²SCAN": -2.0}, {"member": "cell 6, site 162, from a later search", "note": "Its form lies over another that a wider search found at its site. Its form is of a sort that in HSE06 is almost never as stable as charge +1, except in Ga-rich films with no In.", "r²SCAN": 0.0}, {"member": "cell 6, site 94", "note": "Its form is of a sort that in HSE06 is almost never as stable as charge +1, except in Ga-rich films with no In.", "r²SCAN": -4.0}, {"member": "cell 7, site 102", "note": "Its form is shallow in r²SCAN, and may ionise in a larger cell. Its form lies over another that a wider search found at its site. Its form is of a sort that in HSE06 is almost never as stable as charge +1, except in Ga-rich films with no In.", "r²SCAN": 1.0}, {"member": "cell 7, site 142", "note": "Its form is shallow in r²SCAN, and may ionise in a larger cell. Its form leaves a lasting rearrangement of the film. Its form lies over another that a wider search found at its site. Its form is of a sort that in HSE06 is almost never as stable as charge +1, except in Ga-rich films with no In.", "r²SCAN": 1.0}, {"member": "cell 7, site 142, from a later search", "note": "Its form is of a sort that in HSE06 is almost never as stable as charge +1, except in Ga-rich films with no In.", "r²SCAN": 0.0}, {"member": "cell 7, site 77", "note": "Its form lies over another that a wider search found at its site. Its form is of a sort that in HSE06 is almost never as stable as charge +1, except in Ga-rich films with no In.", "r²SCAN": 2.0}, {"member": "cell 8, site 117", "note": "Its form is of a sort that in HSE06 is almost never as stable as charge +1, except in Ga-rich films with no In.", "r²SCAN": 0.0}, {"member": "cell 8, site 75", "note": "Its form is of a sort that in HSE06 is almost never as stable as charge +1, except in Ga-rich films with no In.", "r²SCAN": 0.0}, {"member": "cell 8, site 78", "note": "Its form is shallow in r²SCAN, and may ionise in a larger cell. Its form lies over another that a wider search found at its site. Its form is of a sort that in HSE06 is almost never as stable as charge +1, except in Ga-rich films with no In.", "r²SCAN": 0.0}]}, {"quantity": "the change from the perfect film in the mean initial-state shift of the O within 4 Å of the defect at charge +1, in eV", "methods_and_checks": ["Plane-wave PAW DFT in VASP 6.6.1, with the potentials In_d, Ga_d_GW, Zn, O and H, at 450 eV, in a periodic amorphous cell of about 72 metal atoms, made self-consistent at the one k-point (¼, ¼, ¼). Each run begins with a rough one in PBEsol, which in a charged cell gives a BRMIX warning, as it starts from neutral atoms. Every run is a single point at a structure that r²SCAN relaxed in our DFT code, in a cell that a learned potential had quenched. A defect's structure is a minimum from a search about one site. It needn't be the lowest there, nor its charge the stable one. The cell has one defect for about 100 O, and a uniform background cancels any charge. Its O are matched to the perfect film's by the least movement, which also names any vacant site, and a distance from the defect is from the nearest of that site and its H. r²SCAN and LAK are meta-GGAs, and HSE06 is a screened hybrid. A shift is a core electron's binding energy, as XPS sees it, less its element's mean in the perfect cell. An initial-state shift has no hole, and is that of the depth of r²SCAN's 1s level, for the metals too. A shift with the hole comes from the cost in total energy of taking an electron from one atom's O 1s, In 3d, Ga 2p or Zn 2p shell and out of the cell, while the valence electrons relax, without spin, and the atoms and the other core electrons are held. That cost less the 1s level's depth is set against its mean over eight O, or two atoms of that metal, drawn at random from the perfect cell, and the difference is added to the initial-state shift. A defect's cell is aligned with the perfect one on the levels of the half of the atoms that lie furthest from the defect. The atoms described are any hydroxyl's O, the nearest metal to any H on metal and, where electrons are trapped, the nearby metal or pair of metals whose spheres gain most s electrons in r²SCAN. Beside an H, those must also match the metals that hold the electrons in our DFT code. If that leaves no O or no metal, the most changed one is added, which is that within 4 Å whose 1s level the defect moves most, up or down. In, Ga and Zn count as bonded to O within 2.65, 2.35 and 2.5 Å, and to H within 2.45, 2.2 and 2.25, and H to O within 1.3. An initial-state shift can have the wrong sign beside a defect: in our first 450 or so defects, r²SCAN's hole added 0.4 to 1.0 eV at a hydroxyl, and took 0.3 to 1.0 eV from a metal with trapped electrons, 0.2 ± 0.1 from a hydride's metal and 0.1 ± 0.2 from an O beside a vacancy. Beside a charged defect that was alone, with no free carriers, the shifts would be roughly 0.2 eV higher for each positive charge and lower for each negative one, which can be 100% of them, and that isn't added. The few drawn atoms leave the zero of the shifts with a hole unsure by about 0.04 eV, or 8% of a shift of 0.5 eV. In five defects' cells, a cutoff of 600 eV or four k-points moved r²SCAN's shifts by at most 0.01 eV, or 2% of their mean size. Between gases, such shifts were within about 5% of those of PySCF with all electrons, though each metal had only two or three gases. No larger cell was tried, and no second code has repeated a film. Against hydroxyls' measured O 1s shifts in eight crystalline hydroxides and oxyhydroxides, r²SCAN's were 14% (0.16 eV) off on average, mostly too small, which passes our bar of 25%. LAK's and HSE06's were 12% off. In amorphous InGaZnO₄, ZnGa₂O₄ and ZnAl₂O₄, seven separations of O 1s from a metal's line, less the same in that metal's own oxide, were 92% (0.23 eV) off in r²SCAN, which misses that bar, though the sources themselves scatter by 0.1 to 0.3 eV. The shifts of metal–metal bonds in GaSe and InSe had the right sign and were 33% too small, but are too few for a test. No shift at a vacancy or a hydride was checked."], "members": [{"member": "cell 1, site 110", "r²SCAN": 0.16}, {"member": "cell 1, site 128", "r²SCAN": 0.13}, {"member": "cell 1, site 167", "r²SCAN": 0.09}, {"member": "cell 2, site 101", "note": "Its form relaxes to another structure in HSE06.", "r²SCAN": 0.2}, {"member": "cell 2, site 117", "note": "Its form lies over another that a wider search found at its site."}, {"member": "cell 2, site 87", "r²SCAN": 0.14}, {"member": "cell 3, site 140", "note": "Its form lies over another that a wider search found at its site.", "r²SCAN": 0.14}, {"member": "cell 3, site 144", "note": "Its form leaves a lasting rearrangement of the film.", "r²SCAN": -0.38}, {"member": "cell 3, site 156", "note": "Its form leaves a lasting rearrangement of the film. Its form relaxes to another structure in HSE06.", "r²SCAN": 0.24}, {"member": "cell 4, site 124", "note": "Its form leaves a lasting rearrangement of the film.", "r²SCAN": -0.02}, {"member": "cell 4, site 93", "r²SCAN": 0.07}, {"member": "cell 4, site 95", "note": "Its form leaves a lasting rearrangement of the film.", "r²SCAN": -0.05}, {"member": "cell 5, site 109", "r²SCAN": 0.14}, {"member": "cell 5, site 151"}, {"member": "cell 5, site 98", "note": "Its form relaxes to another structure in HSE06.", "r²SCAN": 0.06}, {"member": "cell 6, site 159", "r²SCAN": 0.16}, {"member": "cell 6, site 162", "r²SCAN": 0.19}, {"member": "cell 6, site 94", "r²SCAN": 0.05}, {"member": "cell 7, site 102", "r²SCAN": -0.06}, {"member": "cell 7, site 142", "r²SCAN": 0.05}, {"member": "cell 7, site 77", "r²SCAN": 0.08}, {"member": "cell 8, site 117", "note": "Its form leaves a lasting rearrangement of the film.", "r²SCAN": 0.16}, {"member": "cell 8, site 75", "r²SCAN": 0.13}, {"member": "cell 8, site 78", "note": "Its form leaves a lasting rearrangement of the film.", "r²SCAN": 0.22}]}, {"quantity": "the change from the perfect film in the number of the cell's O with an initial-state shift of over +0.8 eV at charge +1", "methods_and_checks": ["Plane-wave PAW DFT in VASP 6.6.1, with the potentials In_d, Ga_d_GW, Zn, O and H, at 450 eV, in a periodic amorphous cell of about 72 metal atoms, made self-consistent at the one k-point (¼, ¼, ¼). Each run begins with a rough one in PBEsol, which in a charged cell gives a BRMIX warning, as it starts from neutral atoms. Every run is a single point at a structure that r²SCAN relaxed in our DFT code, in a cell that a learned potential had quenched. A defect's structure is a minimum from a search about one site. It needn't be the lowest there, nor its charge the stable one. The cell has one defect for about 100 O, and a uniform background cancels any charge. Its O are matched to the perfect film's by the least movement, which also names any vacant site, and a distance from the defect is from the nearest of that site and its H. r²SCAN and LAK are meta-GGAs, and HSE06 is a screened hybrid. A shift is a core electron's binding energy, as XPS sees it, less its element's mean in the perfect cell. An initial-state shift has no hole, and is that of the depth of r²SCAN's 1s level, for the metals too. A shift with the hole comes from the cost in total energy of taking an electron from one atom's O 1s, In 3d, Ga 2p or Zn 2p shell and out of the cell, while the valence electrons relax, without spin, and the atoms and the other core electrons are held. That cost less the 1s level's depth is set against its mean over eight O, or two atoms of that metal, drawn at random from the perfect cell, and the difference is added to the initial-state shift. A defect's cell is aligned with the perfect one on the levels of the half of the atoms that lie furthest from the defect. The atoms described are any hydroxyl's O, the nearest metal to any H on metal and, where electrons are trapped, the nearby metal or pair of metals whose spheres gain most s electrons in r²SCAN. Beside an H, those must also match the metals that hold the electrons in our DFT code. If that leaves no O or no metal, the most changed one is added, which is that within 4 Å whose 1s level the defect moves most, up or down. In, Ga and Zn count as bonded to O within 2.65, 2.35 and 2.5 Å, and to H within 2.45, 2.2 and 2.25, and H to O within 1.3. An initial-state shift can have the wrong sign beside a defect: in our first 450 or so defects, r²SCAN's hole added 0.4 to 1.0 eV at a hydroxyl, and took 0.3 to 1.0 eV from a metal with trapped electrons, 0.2 ± 0.1 from a hydride's metal and 0.1 ± 0.2 from an O beside a vacancy. Beside a charged defect that was alone, with no free carriers, the shifts would be roughly 0.2 eV higher for each positive charge and lower for each negative one, which can be 100% of them, and that isn't added. The few drawn atoms leave the zero of the shifts with a hole unsure by about 0.04 eV, or 8% of a shift of 0.5 eV. In five defects' cells, a cutoff of 600 eV or four k-points moved r²SCAN's shifts by at most 0.01 eV, or 2% of their mean size. Between gases, such shifts were within about 5% of those of PySCF with all electrons, though each metal had only two or three gases. No larger cell was tried, and no second code has repeated a film. Against hydroxyls' measured O 1s shifts in eight crystalline hydroxides and oxyhydroxides, r²SCAN's were 14% (0.16 eV) off on average, mostly too small, which passes our bar of 25%. LAK's and HSE06's were 12% off. In amorphous InGaZnO₄, ZnGa₂O₄ and ZnAl₂O₄, seven separations of O 1s from a metal's line, less the same in that metal's own oxide, were 92% (0.23 eV) off in r²SCAN, which misses that bar, though the sources themselves scatter by 0.1 to 0.3 eV. The shifts of metal–metal bonds in GaSe and InSe had the right sign and were 33% too small, but are too few for a test. No shift at a vacancy or a hydride was checked."], "members": [{"member": "cell 1, site 110", "r²SCAN": 1.0}, {"member": "cell 1, site 128", "r²SCAN": 1.0}, {"member": "cell 1, site 167", "r²SCAN": 1.0}, {"member": "cell 2, site 101", "note": "Its form relaxes to another structure in HSE06.", "r²SCAN": 2.0}, {"member": "cell 2, site 117", "note": "Its form lies over another that a wider search found at its site.", "r²SCAN": 1.0}, {"member": "cell 2, site 87", "r²SCAN": 0.0}, {"member": "cell 3, site 140", "note": "Its form lies over another that a wider search found at its site.", "r²SCAN": 2.0}, {"member": "cell 3, site 144", "note": "Its form leaves a lasting rearrangement of the film.", "r²SCAN": -1.0}, {"member": "cell 3, site 156", "note": "Its form leaves a lasting rearrangement of the film. Its form relaxes to another structure in HSE06.", "r²SCAN": 2.0}, {"member": "cell 4, site 124", "note": "Its form leaves a lasting rearrangement of the film.", "r²SCAN": 2.0}, {"member": "cell 4, site 93", "r²SCAN": 0.0}, {"member": "cell 4, site 95", "note": "Its form leaves a lasting rearrangement of the film.", "r²SCAN": -1.0}, {"member": "cell 5, site 109", "r²SCAN": 0.0}, {"member": "cell 5, site 151", "r²SCAN": 0.0}, {"member": "cell 5, site 98", "note": "Its form relaxes to another structure in HSE06.", "r²SCAN": 2.0}, {"member": "cell 6, site 159", "r²SCAN": -3.0}, {"member": "cell 6, site 162", "r²SCAN": 2.0}, {"member": "cell 6, site 94", "r²SCAN": 0.0}, {"member": "cell 7, site 102", "r²SCAN": 1.0}, {"member": "cell 7, site 142", "r²SCAN": 0.0}, {"member": "cell 7, site 77", "r²SCAN": 1.0}, {"member": "cell 8, site 117", "note": "Its form leaves a lasting rearrangement of the film.", "r²SCAN": 0.0}, {"member": "cell 8, site 75", "r²SCAN": 0.0}, {"member": "cell 8, site 78", "note": "Its form leaves a lasting rearrangement of the film.", "r²SCAN": 2.0}]}, {"quantity": "the Ga 2p shift of the nearest metal to an H on metal at charge +1, with the hole, in eV", "methods_and_checks": ["Plane-wave PAW DFT in VASP 6.6.1, with the potentials In_d, Ga_d_GW, Zn, O and H, at 450 eV, in a periodic amorphous cell of about 72 metal atoms, made self-consistent at the one k-point (¼, ¼, ¼). Each run begins with a rough one in PBEsol, which in a charged cell gives a BRMIX warning, as it starts from neutral atoms. Every run is a single point at a structure that r²SCAN relaxed in our DFT code, in a cell that a learned potential had quenched. A defect's structure is a minimum from a search about one site. It needn't be the lowest there, nor its charge the stable one. The cell has one defect for about 100 O, and a uniform background cancels any charge. Its O are matched to the perfect film's by the least movement, which also names any vacant site, and a distance from the defect is from the nearest of that site and its H. r²SCAN and LAK are meta-GGAs, and HSE06 is a screened hybrid. A shift is a core electron's binding energy, as XPS sees it, less its element's mean in the perfect cell. An initial-state shift has no hole, and is that of the depth of r²SCAN's 1s level, for the metals too. A shift with the hole comes from the cost in total energy of taking an electron from one atom's O 1s, In 3d, Ga 2p or Zn 2p shell and out of the cell, while the valence electrons relax, without spin, and the atoms and the other core electrons are held. That cost less the 1s level's depth is set against its mean over eight O, or two atoms of that metal, drawn at random from the perfect cell, and the difference is added to the initial-state shift. A defect's cell is aligned with the perfect one on the levels of the half of the atoms that lie furthest from the defect. The atoms described are any hydroxyl's O, the nearest metal to any H on metal and, where electrons are trapped, the nearby metal or pair of metals whose spheres gain most s electrons in r²SCAN. Beside an H, those must also match the metals that hold the electrons in our DFT code. If that leaves no O or no metal, the most changed one is added, which is that within 4 Å whose 1s level the defect moves most, up or down. In, Ga and Zn count as bonded to O within 2.65, 2.35 and 2.5 Å, and to H within 2.45, 2.2 and 2.25, and H to O within 1.3. An initial-state shift can have the wrong sign beside a defect: in our first 450 or so defects, r²SCAN's hole added 0.4 to 1.0 eV at a hydroxyl, and took 0.3 to 1.0 eV from a metal with trapped electrons, 0.2 ± 0.1 from a hydride's metal and 0.1 ± 0.2 from an O beside a vacancy. Beside a charged defect that was alone, with no free carriers, the shifts would be roughly 0.2 eV higher for each positive charge and lower for each negative one, which can be 100% of them, and that isn't added. The few drawn atoms leave the zero of the shifts with a hole unsure by about 0.04 eV, or 8% of a shift of 0.5 eV. In five defects' cells, a cutoff of 600 eV or four k-points moved r²SCAN's shifts by at most 0.01 eV, or 2% of their mean size. Between gases, such shifts were within about 5% of those of PySCF with all electrons, though each metal had only two or three gases. No larger cell was tried, and no second code has repeated a film. Against hydroxyls' measured O 1s shifts in eight crystalline hydroxides and oxyhydroxides, r²SCAN's were 14% (0.16 eV) off on average, mostly too small, which passes our bar of 25%. LAK's and HSE06's were 12% off. In amorphous InGaZnO₄, ZnGa₂O₄ and ZnAl₂O₄, seven separations of O 1s from a metal's line, less the same in that metal's own oxide, were 92% (0.23 eV) off in r²SCAN, which misses that bar, though the sources themselves scatter by 0.1 to 0.3 eV. The shifts of metal–metal bonds in GaSe and InSe had the right sign and were 33% too small, but are too few for a test. No shift at a vacancy or a hydride was checked."], "members": [{"member": "cell 1, site 110, Ga 29 (3 O and 1 H)"}, {"member": "cell 2, site 101, Ga 32 (3 O and 1 H)", "note": "Its form relaxes to another structure in HSE06.", "r²SCAN": 0.21, "LAK": 0.22}, {"member": "cell 3, site 140, Ga 34 (3 O and 1 H)", "note": "Its form lies over another that a wider search found at its site.", "LAK": 0.27}, {"member": "cell 3, site 156, Ga 31 (3 O and 1 H)", "note": "Its form leaves a lasting rearrangement of the film. Its form relaxes to another structure in HSE06.", "r²SCAN": 0.19, "HSE06": 0.2}, {"member": "cell 4, site 93, Ga 26 (3 O and 1 H)", "r²SCAN": -0.32, "LAK": -0.32, "HSE06": -0.36}, {"member": "cell 5, site 109, Ga 27 (3 O and 1 H)", "r²SCAN": 0.23, "LAK": 0.23, "HSE06": 0.21}, {"member": "cell 5, site 151, Ga 42 (3 O and 1 H)", "r²SCAN": 0.59, "LAK": 0.64, "HSE06": 0.58}, {"member": "cell 6, site 159, Ga 46 (3 O and 1 H)", "r²SCAN": 0.03, "LAK": 0.04, "HSE06": 0.02}, {"member": "cell 7, site 102, Ga 29 (3 O and 1 H)", "HSE06": -0.19}, {"member": "cell 7, site 142, Ga 41 (3 O and 1 H)", "r²SCAN": 0.33, "LAK": 0.3}, {"member": "cell 7, site 77, Ga 36 (3 O and 1 H)", "HSE06": 0.16}, {"member": "cell 8, site 75, Ga 25 (3 O and 1 H)", "r²SCAN": 0.17, "HSE06": 0.21}, {"member": "cell 8, site 78, Ga 43 (3 O and 1 H)", "note": "Its form leaves a lasting rearrangement of the film.", "r²SCAN": 0.38, "LAK": 0.39, "HSE06": 0.42}]}, {"quantity": "the Ga 2p shift of the nearest metal to an H on metal at charge −1 (with two electrons trapped on metals), with the hole, in eV", "methods_and_checks": ["Plane-wave PAW DFT in VASP 6.6.1, with the potentials In_d, Ga_d_GW, Zn, O and H, at 450 eV, in a periodic amorphous cell of about 72 metal atoms, made self-consistent at the one k-point (¼, ¼, ¼). Each run begins with a rough one in PBEsol, which in a charged cell gives a BRMIX warning, as it starts from neutral atoms. Every run is a single point at a structure that r²SCAN relaxed in our DFT code, in a cell that a learned potential had quenched. A defect's structure is a minimum from a search about one site. It needn't be the lowest there, nor its charge the stable one. The cell has one defect for about 100 O, and a uniform background cancels any charge. Its O are matched to the perfect film's by the least movement, which also names any vacant site, and a distance from the defect is from the nearest of that site and its H. r²SCAN and LAK are meta-GGAs, and HSE06 is a screened hybrid. A shift is a core electron's binding energy, as XPS sees it, less its element's mean in the perfect cell. An initial-state shift has no hole, and is that of the depth of r²SCAN's 1s level, for the metals too. A shift with the hole comes from the cost in total energy of taking an electron from one atom's O 1s, In 3d, Ga 2p or Zn 2p shell and out of the cell, while the valence electrons relax, without spin, and the atoms and the other core electrons are held. That cost less the 1s level's depth is set against its mean over eight O, or two atoms of that metal, drawn at random from the perfect cell, and the difference is added to the initial-state shift. A defect's cell is aligned with the perfect one on the levels of the half of the atoms that lie furthest from the defect. The atoms described are any hydroxyl's O, the nearest metal to any H on metal and, where electrons are trapped, the nearby metal or pair of metals whose spheres gain most s electrons in r²SCAN. Beside an H, those must also match the metals that hold the electrons in our DFT code. If that leaves no O or no metal, the most changed one is added, which is that within 4 Å whose 1s level the defect moves most, up or down. In, Ga and Zn count as bonded to O within 2.65, 2.35 and 2.5 Å, and to H within 2.45, 2.2 and 2.25, and H to O within 1.3. An initial-state shift can have the wrong sign beside a defect: in our first 450 or so defects, r²SCAN's hole added 0.4 to 1.0 eV at a hydroxyl, and took 0.3 to 1.0 eV from a metal with trapped electrons, 0.2 ± 0.1 from a hydride's metal and 0.1 ± 0.2 from an O beside a vacancy. Beside a charged defect that was alone, with no free carriers, the shifts would be roughly 0.2 eV higher for each positive charge and lower for each negative one, which can be 100% of them, and that isn't added. The few drawn atoms leave the zero of the shifts with a hole unsure by about 0.04 eV, or 8% of a shift of 0.5 eV. In five defects' cells, a cutoff of 600 eV or four k-points moved r²SCAN's shifts by at most 0.01 eV, or 2% of their mean size. Between gases, such shifts were within about 5% of those of PySCF with all electrons, though each metal had only two or three gases. No larger cell was tried, and no second code has repeated a film. Against hydroxyls' measured O 1s shifts in eight crystalline hydroxides and oxyhydroxides, r²SCAN's were 14% (0.16 eV) off on average, mostly too small, which passes our bar of 25%. LAK's and HSE06's were 12% off. In amorphous InGaZnO₄, ZnGa₂O₄ and ZnAl₂O₄, seven separations of O 1s from a metal's line, less the same in that metal's own oxide, were 92% (0.23 eV) off in r²SCAN, which misses that bar, though the sources themselves scatter by 0.1 to 0.3 eV. The shifts of metal–metal bonds in GaSe and InSe had the right sign and were 33% too small, but are too few for a test. No shift at a vacancy or a hydride was checked."], "members": [{"member": "cell 1, site 110, Ga 29 (4 O and 1 H)", "note": "Its form is shallow in r²SCAN, and may ionise in a larger cell. Its form is of a sort that in HSE06 is almost never as stable as charge +1, except in Ga-rich films with no In.", "LAK": -0.1, "HSE06": -0.17}, {"member": "cell 1, site 167, Ga 38 (4 O and 1 H)", "note": "Its form is of a sort that in HSE06 is almost never as stable as charge +1, except in Ga-rich films with no In.", "LAK": -0.08, "HSE06": -0.16}, {"member": "cell 2, site 101, Ga 25 (3 O and 1 H)", "note": "Its form is shallow in r²SCAN, and may ionise in a larger cell. Its form is of a sort that in HSE06 is almost never as stable as charge +1, except in Ga-rich films with no In.", "r²SCAN": -0.45, "LAK": -0.51}, {"member": "cell 3, site 140, Ga 34 (3 O and 1 H)", "note": "Its form is shallow in r²SCAN, and may ionise in a larger cell. Its form lies over another that a wider search found at its site. Its form is of a sort that in HSE06 is almost never as stable as charge +1, except in Ga-rich films with no In.", "r²SCAN": 0.25, "LAK": 0.24, "HSE06": 0.25}, {"member": "cell 4, site 93, Ga 26 (3 O and 1 H)", "note": "Its form is shallow in r²SCAN, and may ionise in a larger cell. Its form lies over another that a wider search found at its site. Its form is of a sort that in HSE06 is almost never as stable as charge +1, except in Ga-rich films with no In.", "r²SCAN": -0.36, "LAK": -0.36, "HSE06": -0.41}, {"member": "cell 4, site 95, Ga 29 (3 O and 1 H)", "note": "Its form leaves a lasting rearrangement of the film. Its form is of a sort that in HSE06 is almost never as stable as charge +1, except in Ga-rich films with no In.", "r²SCAN": 0.53, "LAK": 0.52, "HSE06": 0.58}, {"member": "cell 5, site 109, Ga 27 (3 O and 1 H)", "note": "Its form is of a sort that in HSE06 is almost never as stable as charge +1, except in Ga-rich films with no In.", "r²SCAN": 0.16, "LAK": 0.16, "HSE06": 0.14}, {"member": "cell 5, site 151, Ga 25 (4 O and 1 H)", "note": "Its form is of a sort that in HSE06 is almost never as stable as charge +1, except in Ga-rich films with no In.", "r²SCAN": -0.38, "HSE06": -0.44}, {"member": "cell 5, site 98, Ga 32 (3 O and 1 H)", "note": "Its form is shallow in r²SCAN, and may ionise in a larger cell. Its form lies over another that a wider search found at its site. Its form is of a sort that in HSE06 is almost never as stable as charge +1, except in Ga-rich films with no In.", "r²SCAN": 0.14, "LAK": 0.15}, {"member": "cell 6, site 159, Ga 46 (3 O and 1 H)", "note": "Its form leaves a lasting rearrangement of the film. Its form is of a sort that in HSE06 is almost never as stable as charge +1, except in Ga-rich films with no In.", "r²SCAN": 0.17, "LAK": 0.19}, {"member": "cell 6, site 162, from a later search, Ga 31 (3 O and 1 H)", "note": "Its form lies over another that a wider search found at its site. Its form is of a sort that in HSE06 is almost never as stable as charge +1, except in Ga-rich films with no In.", "r²SCAN": -0.25, "LAK": -0.27}, {"member": "cell 6, site 94, Ga 35 (3 O and 1 H)", "note": "Its form is of a sort that in HSE06 is almost never as stable as charge +1, except in Ga-rich films with no In.", "r²SCAN": 0.3, "HSE06": 0.29}, {"member": "cell 7, site 102, Ga 29 (3 O and 1 H)", "note": "Its form is shallow in r²SCAN, and may ionise in a larger cell. Its form lies over another that a wider search found at its site. Its form is of a sort that in HSE06 is almost never as stable as charge +1, except in Ga-rich films with no In.", "r²SCAN": -0.22, "LAK": -0.22}, {"member": "cell 7, site 142, Ga 37 (3 O and 1 H)", "note": "Its form is shallow in r²SCAN, and may ionise in a larger cell. Its form leaves a lasting rearrangement of the film. Its form lies over another that a wider search found at its site. Its form is of a sort that in HSE06 is almost never as stable as charge +1, except in Ga-rich films with no In.", "r²SCAN": -0.17, "LAK": -0.19, "HSE06": -0.2}, {"member": "cell 7, site 77, Ga 36 (3 O and 1 H)", "note": "Its form lies over another that a wider search found at its site. Its form is of a sort that in HSE06 is almost never as stable as charge +1, except in Ga-rich films with no In.", "r²SCAN": -0.04, "LAK": -0.07, "HSE06": -0.03}, {"member": "cell 8, site 75, Ga 28 (3 O and 1 H)", "note": "Its form is of a sort that in HSE06 is almost never as stable as charge +1, except in Ga-rich films with no In.", "r²SCAN": -0.01, "LAK": -0.03, "HSE06": 0.0}]}, {"quantity": "the In 3d shift of a metal with a share of the trapped electrons at charge −1 (with two electrons trapped on metals), with the hole, in eV", "methods_and_checks": ["Plane-wave PAW DFT in VASP 6.6.1, with the potentials In_d, Ga_d_GW, Zn, O and H, at 450 eV, in a periodic amorphous cell of about 72 metal atoms, made self-consistent at the one k-point (¼, ¼, ¼). Each run begins with a rough one in PBEsol, which in a charged cell gives a BRMIX warning, as it starts from neutral atoms. Every run is a single point at a structure that r²SCAN relaxed in our DFT code, in a cell that a learned potential had quenched. A defect's structure is a minimum from a search about one site. It needn't be the lowest there, nor its charge the stable one. The cell has one defect for about 100 O, and a uniform background cancels any charge. Its O are matched to the perfect film's by the least movement, which also names any vacant site, and a distance from the defect is from the nearest of that site and its H. r²SCAN and LAK are meta-GGAs, and HSE06 is a screened hybrid. A shift is a core electron's binding energy, as XPS sees it, less its element's mean in the perfect cell. An initial-state shift has no hole, and is that of the depth of r²SCAN's 1s level, for the metals too. A shift with the hole comes from the cost in total energy of taking an electron from one atom's O 1s, In 3d, Ga 2p or Zn 2p shell and out of the cell, while the valence electrons relax, without spin, and the atoms and the other core electrons are held. That cost less the 1s level's depth is set against its mean over eight O, or two atoms of that metal, drawn at random from the perfect cell, and the difference is added to the initial-state shift. A defect's cell is aligned with the perfect one on the levels of the half of the atoms that lie furthest from the defect. The atoms described are any hydroxyl's O, the nearest metal to any H on metal and, where electrons are trapped, the nearby metal or pair of metals whose spheres gain most s electrons in r²SCAN. Beside an H, those must also match the metals that hold the electrons in our DFT code. If that leaves no O or no metal, the most changed one is added, which is that within 4 Å whose 1s level the defect moves most, up or down. In, Ga and Zn count as bonded to O within 2.65, 2.35 and 2.5 Å, and to H within 2.45, 2.2 and 2.25, and H to O within 1.3. An initial-state shift can have the wrong sign beside a defect: in our first 450 or so defects, r²SCAN's hole added 0.4 to 1.0 eV at a hydroxyl, and took 0.3 to 1.0 eV from a metal with trapped electrons, 0.2 ± 0.1 from a hydride's metal and 0.1 ± 0.2 from an O beside a vacancy. Beside a charged defect that was alone, with no free carriers, the shifts would be roughly 0.2 eV higher for each positive charge and lower for each negative one, which can be 100% of them, and that isn't added. The few drawn atoms leave the zero of the shifts with a hole unsure by about 0.04 eV, or 8% of a shift of 0.5 eV. In five defects' cells, a cutoff of 600 eV or four k-points moved r²SCAN's shifts by at most 0.01 eV, or 2% of their mean size. Between gases, such shifts were within about 5% of those of PySCF with all electrons, though each metal had only two or three gases. No larger cell was tried, and no second code has repeated a film. Against hydroxyls' measured O 1s shifts in eight crystalline hydroxides and oxyhydroxides, r²SCAN's were 14% (0.16 eV) off on average, mostly too small, which passes our bar of 25%. LAK's and HSE06's were 12% off. In amorphous InGaZnO₄, ZnGa₂O₄ and ZnAl₂O₄, seven separations of O 1s from a metal's line, less the same in that metal's own oxide, were 92% (0.23 eV) off in r²SCAN, which misses that bar, though the sources themselves scatter by 0.1 to 0.3 eV. The shifts of metal–metal bonds in GaSe and InSe had the right sign and were 33% too small, but are too few for a test. No shift at a vacancy or a hydride was checked."], "members": [{"member": "cell 1, site 110, In 14 (4 O)", "note": "Its form is shallow in r²SCAN, and may ionise in a larger cell. Its form is of a sort that in HSE06 is almost never as stable as charge +1, except in Ga-rich films with no In.", "r²SCAN": -1.25, "LAK": -1.23, "HSE06": -1.45}, {"member": "cell 1, site 167, In 23 (4 O)", "note": "Its form is of a sort that in HSE06 is almost never as stable as charge +1, except in Ga-rich films with no In.", "r²SCAN": -0.32, "HSE06": -0.38}, {"member": "cell 2, site 101, In 13 (4 O)", "note": "Its form is shallow in r²SCAN, and may ionise in a larger cell. Its form is of a sort that in HSE06 is almost never as stable as charge +1, except in Ga-rich films with no In.", "r²SCAN": -0.9, "LAK": -0.89, "HSE06": -1.01}, {"member": "cell 2, site 117, In 7 (4 O)", "note": "Its form is shallow in r²SCAN, and may ionise in a larger cell. Its form lies over another that a wider search found at its site. Its form is of a sort that in HSE06 is almost never as stable as charge +1, except in Ga-rich films with no In.", "r²SCAN": -0.75, "LAK": -0.76, "HSE06": -0.83}, {"member": "cell 2, site 117, from a later search, In 4 (5 O)", "note": "Its form is of a sort that in HSE06 is almost never as stable as charge +1, except in Ga-rich films with no In.", "r²SCAN": -0.68, "LAK": -0.71, "HSE06": -0.78}, {"member": "cell 2, site 117, from a later search, In 7 (4 O)", "note": "Its form is of a sort that in HSE06 is almost never as stable as charge +1, except in Ga-rich films with no In.", "r²SCAN": -0.79, "LAK": -0.79, "HSE06": -0.87}, {"member": "cell 2, site 87, In 0 (3 O)", "note": "Its form lies over another that a wider search found at its site. Its form is of a sort that in HSE06 is almost never as stable as charge +1, except in Ga-rich films with no In.", "LAK": -0.48, "HSE06": -0.5}, {"member": "cell 2, site 87, In 3 (3 O)", "note": "Its form lies over another that a wider search found at its site. Its form is of a sort that in HSE06 is almost never as stable as charge +1, except in Ga-rich films with no In.", "r²SCAN": -0.14, "LAK": -0.15, "HSE06": -0.17}, {"member": "cell 2, site 87, from a later search, In 0 (4 O and 1 H)", "note": "Its form is shallow in r²SCAN, and may ionise in a larger cell. Its form is of a sort that in HSE06 is almost never as stable as charge +1, except in Ga-rich films with no In.", "r²SCAN": -0.24, "HSE06": -0.29}, {"member": "cell 2, site 87, from a later search, In 1 (4 O)", "note": "Its form is shallow in r²SCAN, and may ionise in a larger cell. Its form is of a sort that in HSE06 is almost never as stable as charge +1, except in Ga-rich films with no In.", "r²SCAN": -0.25, "LAK": -0.2}, {"member": "cell 3, site 140, In 14 (3 O)", "note": "Its form is shallow in r²SCAN, and may ionise in a larger cell. Its form lies over another that a wider search found at its site. Its form is of a sort that in HSE06 is almost never as stable as charge +1, except in Ga-rich films with no In.", "r²SCAN": -0.54, "LAK": -0.54, "HSE06": -0.58}, {"member": "cell 3, site 140, In 21 (4 O)", "note": "Its form is shallow in r²SCAN, and may ionise in a larger cell. Its form lies over another that a wider search found at its site. Its form is of a sort that in HSE06 is almost never as stable as charge +1, except in Ga-rich films with no In.", "r²SCAN": -0.74, "LAK": -0.79, "HSE06": -0.8}, {"member": "cell 3, site 144, In 19 (2 O and 1 H)", "note": "Its form is of a sort that in HSE06 is almost never as stable as charge +1, except in Ga-rich films with no In.", "r²SCAN": 0.39, "LAK": 0.33, "HSE06": 0.48}, {"member": "cell 3, site 144, In 20 (3 O)", "note": "Its form is of a sort that in HSE06 is almost never as stable as charge +1, except in Ga-rich films with no In.", "r²SCAN": 0.21, "LAK": 0.19, "HSE06": 0.27}, {"member": "cell 4, site 124, In 1 (3 O)", "note": "Its form is shallow in r²SCAN, and may ionise in a larger cell. Its form is of a sort that in HSE06 is almost never as stable as charge +1, except in Ga-rich films with no In.", "LAK": -0.2, "HSE06": -0.29}, {"member": "cell 4, site 93, In 19 (4 O)", "note": "Its form is shallow in r²SCAN, and may ionise in a larger cell. Its form lies over another that a wider search found at its site. Its form is of a sort that in HSE06 is almost never as stable as charge +1, except in Ga-rich films with no In.", "HSE06": -0.41}, {"member": "cell 4, site 95, In 8 (3 O)", "note": "Its form leaves a lasting rearrangement of the film. Its form is of a sort that in HSE06 is almost never as stable as charge +1, except in Ga-rich films with no In.", "LAK": -0.14}, {"member": "cell 5, site 109, In 1 (3 O)", "note": "Its form is of a sort that in HSE06 is almost never as stable as charge +1, except in Ga-rich films with no In.", "r²SCAN": -0.55, "LAK": -0.59, "HSE06": -0.59}, {"member": "cell 5, site 98, In 11 (4 O)", "note": "Its form is shallow in r²SCAN, and may ionise in a larger cell. Its form lies over another that a wider search found at its site. Its form is of a sort that in HSE06 is almost never as stable as charge +1, except in Ga-rich films with no In.", "r²SCAN": -0.81, "LAK": -0.8}, {"member": "cell 5, site 98, In 20 (5 O)", "note": "Its form is shallow in r²SCAN, and may ionise in a larger cell. Its form lies over another that a wider search found at its site. Its form is of a sort that in HSE06 is almost never as stable as charge +1, except in Ga-rich films with no In.", "r²SCAN": -0.51, "LAK": -0.53, "HSE06": -0.59}, {"member": "cell 6, site 159, In 17 (3 O)", "note": "Its form leaves a lasting rearrangement of the film. Its form is of a sort that in HSE06 is almost never as stable as charge +1, except in Ga-rich films with no In.", "r²SCAN": -0.33, "HSE06": -0.38}, {"member": "cell 6, site 162, from a later search, In 1 (4 O)", "note": "Its form lies over another that a wider search found at its site. Its form is of a sort that in HSE06 is almost never as stable as charge +1, except in Ga-rich films with no In.", "r²SCAN": -0.33, "LAK": -0.33, "HSE06": -0.4}, {"member": "cell 6, site 94, In 12 (4 O)", "note": "Its form is of a sort that in HSE06 is almost never as stable as charge +1, except in Ga-rich films with no In.", "r²SCAN": -0.09, "HSE06": -0.15}, {"member": "cell 6, site 94, In 17 (4 O)", "note": "Its form is of a sort that in HSE06 is almost never as stable as charge +1, except in Ga-rich films with no In.", "r²SCAN": -0.24, "LAK": -0.24, "HSE06": -0.29}, {"member": "cell 7, site 102, In 1 (3 O)", "note": "Its form is shallow in r²SCAN, and may ionise in a larger cell. Its form lies over another that a wider search found at its site. Its form is of a sort that in HSE06 is almost never as stable as charge +1, except in Ga-rich films with no In.", "r²SCAN": -0.75, "LAK": -0.75, "HSE06": -0.82}, {"member": "cell 7, site 142, In 4 (3 O)", "note": "Its form is shallow in r²SCAN, and may ionise in a larger cell. Its form leaves a lasting rearrangement of the film. Its form lies over another that a wider search found at its site. Its form is of a sort that in HSE06 is almost never as stable as charge +1, except in Ga-rich films with no In.", "r²SCAN": -1.05, "LAK": -1.04, "HSE06": -1.14}, {"member": "cell 7, site 77, In 6 (3 O)", "note": "Its form lies over another that a wider search found at its site. Its form is of a sort that in HSE06 is almost never as stable as charge +1, except in Ga-rich films with no In.", "r²SCAN": -0.42, "LAK": -0.39, "HSE06": -0.45}, {"member": "cell 8, site 75, In 17 (3 O)", "note": "Its form is of a sort that in HSE06 is almost never as stable as charge +1, except in Ga-rich films with no In.", "r²SCAN": -0.06, "LAK": -0.03, "HSE06": -0.07}]}, {"quantity": "the O 1s shift of the most changed O within 4 Å at charge −1 (with two electrons trapped on metals), with the hole, in eV", "methods_and_checks": ["Plane-wave PAW DFT in VASP 6.6.1, with the potentials In_d, Ga_d_GW, Zn, O and H, at 450 eV, in a periodic amorphous cell of about 72 metal atoms, made self-consistent at the one k-point (¼, ¼, ¼). Each run begins with a rough one in PBEsol, which in a charged cell gives a BRMIX warning, as it starts from neutral atoms. Every run is a single point at a structure that r²SCAN relaxed in our DFT code, in a cell that a learned potential had quenched. A defect's structure is a minimum from a search about one site. It needn't be the lowest there, nor its charge the stable one. The cell has one defect for about 100 O, and a uniform background cancels any charge. Its O are matched to the perfect film's by the least movement, which also names any vacant site, and a distance from the defect is from the nearest of that site and its H. r²SCAN and LAK are meta-GGAs, and HSE06 is a screened hybrid. A shift is a core electron's binding energy, as XPS sees it, less its element's mean in the perfect cell. An initial-state shift has no hole, and is that of the depth of r²SCAN's 1s level, for the metals too. A shift with the hole comes from the cost in total energy of taking an electron from one atom's O 1s, In 3d, Ga 2p or Zn 2p shell and out of the cell, while the valence electrons relax, without spin, and the atoms and the other core electrons are held. That cost less the 1s level's depth is set against its mean over eight O, or two atoms of that metal, drawn at random from the perfect cell, and the difference is added to the initial-state shift. A defect's cell is aligned with the perfect one on the levels of the half of the atoms that lie furthest from the defect. The atoms described are any hydroxyl's O, the nearest metal to any H on metal and, where electrons are trapped, the nearby metal or pair of metals whose spheres gain most s electrons in r²SCAN. Beside an H, those must also match the metals that hold the electrons in our DFT code. If that leaves no O or no metal, the most changed one is added, which is that within 4 Å whose 1s level the defect moves most, up or down. In, Ga and Zn count as bonded to O within 2.65, 2.35 and 2.5 Å, and to H within 2.45, 2.2 and 2.25, and H to O within 1.3. An initial-state shift can have the wrong sign beside a defect: in our first 450 or so defects, r²SCAN's hole added 0.4 to 1.0 eV at a hydroxyl, and took 0.3 to 1.0 eV from a metal with trapped electrons, 0.2 ± 0.1 from a hydride's metal and 0.1 ± 0.2 from an O beside a vacancy. Beside a charged defect that was alone, with no free carriers, the shifts would be roughly 0.2 eV higher for each positive charge and lower for each negative one, which can be 100% of them, and that isn't added. The few drawn atoms leave the zero of the shifts with a hole unsure by about 0.04 eV, or 8% of a shift of 0.5 eV. In five defects' cells, a cutoff of 600 eV or four k-points moved r²SCAN's shifts by at most 0.01 eV, or 2% of their mean size. Between gases, such shifts were within about 5% of those of PySCF with all electrons, though each metal had only two or three gases. No larger cell was tried, and no second code has repeated a film. Against hydroxyls' measured O 1s shifts in eight crystalline hydroxides and oxyhydroxides, r²SCAN's were 14% (0.16 eV) off on average, mostly too small, which passes our bar of 25%. LAK's and HSE06's were 12% off. In amorphous InGaZnO₄, ZnGa₂O₄ and ZnAl₂O₄, seven separations of O 1s from a metal's line, less the same in that metal's own oxide, were 92% (0.23 eV) off in r²SCAN, which misses that bar, though the sources themselves scatter by 0.1 to 0.3 eV. The shifts of metal–metal bonds in GaSe and InSe had the right sign and were 33% too small, but are too few for a test. No shift at a vacancy or a hydride was checked."], "members": [{"member": "cell 1, site 110, O 100 (In2Zn2)", "note": "Its form is shallow in r²SCAN, and may ionise in a larger cell. Its form is of a sort that in HSE06 is almost never as stable as charge +1, except in Ga-rich films with no In.", "r²SCAN": -1.0, "LAK": -1.03, "HSE06": -1.12}, {"note": "Its form lies over another that a wider search found at its site. Its form is of a sort that in HSE06 is almost never as stable as charge +1, except in Ga-rich films with no In.", "r²SCAN": -0.53, "LAK": -0.53, "HSE06": -0.54}, {"note": "Its form is of a sort that in HSE06 is almost never as stable as charge +1, except in Ga-rich films with no In."}, {"member": "cell 1, site 167, O 122 (InGaZn)", "note": "Its form is of a sort that in HSE06 is almost never as stable as charge +1, except in Ga-rich films with no In.", "r²SCAN": 0.06, "LAK": 0.06, "HSE06": 0.06}, {"member": "cell 2, site 101, O 133 (InGaZn2)", "note": "Its form is shallow in r²SCAN, and may ionise in a larger cell. Its form is of a sort that in HSE06 is almost never as stable as charge +1, except in Ga-rich films with no In.", "r²SCAN": -0.47, "LAK": -0.52, "HSE06": -0.53}, {"member": "cell 2, site 117, O 116 (InGaZn)", "note": "Its form is shallow in r²SCAN, and may ionise in a larger cell. Its form lies over another that a wider search found at its site. Its form is of a sort that in HSE06 is almost never as stable as charge +1, except in Ga-rich films with no In.", "r²SCAN": -0.47, "LAK": -0.48, "HSE06": -0.51}, {"member": "cell 2, site 117, from a later search, O 72 (In2GaZn)", "note": "Its form is of a sort that in HSE06 is almost never as stable as charge +1, except in Ga-rich films with no In.", "r²SCAN": -0.44, "LAK": -0.47, "HSE06": -0.48}, {"member": "cell 2, site 87, O 132 (Ga2Zn)", "note": "Its form lies over another that a wider search found at its site. Its form is of a sort that in HSE06 is almost never as stable as charge +1, except in Ga-rich films with no In.", "r²SCAN": -0.08, "LAK": -0.09, "HSE06": -0.1}, {"member": "cell 2, site 87, from a later search, O 77 (In2Zn2)", "note": "Its form is shallow in r²SCAN, and may ionise in a larger cell. Its form is of a sort that in HSE06 is almost never as stable as charge +1, except in Ga-rich films with no In.", "r²SCAN": 0.01, "LAK": -0.01, "HSE06": -0.01}, {"member": "cell 3, site 140, O 159 (GaZn2)", "note": "Its form is shallow in r²SCAN, and may ionise in a larger cell. Its form lies over another that a wider search found at its site. Its form is of a sort that in HSE06 is almost never as stable as charge +1, except in Ga-rich films with no In.", "r²SCAN": -0.04, "LAK": -0.06, "HSE06": -0.04}, {"member": "cell 3, site 144, O 147 (InGa2)", "note": "Its form is of a sort that in HSE06 is almost never as stable as charge +1, except in Ga-rich films with no In.", "r²SCAN": -0.36, "LAK": -0.37, "HSE06": -0.36}, {"member": "cell 3, site 156, O 92 (InGaZn)", "note": "Its form lies over another that a wider search found at its site. Its form is of a sort that in HSE06 is almost never as stable as charge +1, except in Ga-rich films with no In.", "LAK": -0.48, "HSE06": -0.5}, {"member": "cell 4, site 124, O 134 (In2GaZn)", "note": "Its form is shallow in r²SCAN, and may ionise in a larger cell. Its form is of a sort that in HSE06 is almost never as stable as charge +1, except in Ga-rich films with no In.", "LAK": -0.13, "HSE06": -0.14}, {"member": "cell 4, site 93, O 99 (InGa2)", "note": "Its form is shallow in r²SCAN, and may ionise in a larger cell. Its form lies over another that a wider search found at its site. Its form is of a sort that in HSE06 is almost never as stable as charge +1, except in Ga-rich films with no In.", "r²SCAN": -0.77, "LAK": -0.78, "HSE06": -0.83}, {"member": "cell 4, site 95, O 161 (In2Zn2)", "note": "Its form leaves a lasting rearrangement of the film. Its form is of a sort that in HSE06 is almost never as stable as charge +1, except in Ga-rich films with no In.", "LAK": -0.2, "HSE06": -0.17}, {"member": "cell 5, site 109, O 118 (InZn3)", "note": "Its form is of a sort that in HSE06 is almost never as stable as charge +1, except in Ga-rich films with no In.", "r²SCAN": 0.19, "LAK": 0.19, "HSE06": 0.2}, {"member": "cell 5, site 151, O 137 (In2Ga2)", "note": "Its form is of a sort that in HSE06 is almost never as stable as charge +1, except in Ga-rich films with no In.", "r²SCAN": -0.22, "LAK": -0.21}, {"member": "cell 5, site 98, O 154 (In2Ga)", "note": "Its form is shallow in r²SCAN, and may ionise in a larger cell. Its form lies over another that a wider search found at its site. Its form is of a sort that in HSE06 is almost never as stable as charge +1, except in Ga-rich films with no In.", "r²SCAN": -0.36, "LAK": -0.36, "HSE06": -0.37}, {"member": "cell 5, site 98, from a later search, O 154 (In2Ga)", "note": "Its form is shallow in r²SCAN, and may ionise in a larger cell. Its form is of a sort that in HSE06 is almost never as stable as charge +1, except in Ga-rich films with no In.", "r²SCAN": 0.09, "HSE06": 0.13}, {"member": "cell 6, site 159, O 115 (In3Ga)", "note": "Its form leaves a lasting rearrangement of the film. Its form is of a sort that in HSE06 is almost never as stable as charge +1, except in Ga-rich films with no In.", "r²SCAN": 0.45, "LAK": 0.48, "HSE06": 0.47}, {"member": "cell 6, site 162, O 117 (InGa2)", "note": "Its form lies over another that a wider search found at its site. Its form is of a sort that in HSE06 is almost never as stable as charge +1, except in Ga-rich films with no In.", "LAK": 0.37}, {"member": "cell 6, site 162, from a later search, O 89 (GaZn2)", "note": "Its form lies over another that a wider search found at its site. Its form is of a sort that in HSE06 is almost never as stable as charge +1, except in Ga-rich films with no In.", "r²SCAN": 0.81, "LAK": 0.79, "HSE06": 0.82}, {"member": "cell 6, site 94, O 102 (Ga2Zn)", "note": "Its form is of a sort that in HSE06 is almost never as stable as charge +1, except in Ga-rich films with no In.", "LAK": 0.21}, {"member": "cell 7, site 102, O 109 (In3Zn)", "note": "Its form is shallow in r²SCAN, and may ionise in a larger cell. Its form lies over another that a wider search found at its site. Its form is of a sort that in HSE06 is almost never as stable as charge +1, except in Ga-rich films with no In.", "r²SCAN": -0.85, "LAK": -0.87, "HSE06": -0.91}, {"note": "Its form is shallow in r²SCAN, and may ionise in a larger cell. Its form leaves a lasting rearrangement of the film. Its form lies over another that a wider search found at its site. Its form is of a sort that in HSE06 is almost never as stable as charge +1, except in Ga-rich films with no In.", "r²SCAN": -0.52, "LAK": -0.54, "HSE06": -0.55}, {"member": "cell 7, site 142, from a later search, O 151 (In2Zn2)", "note": "Its form is of a sort that in HSE06 is almost never as stable as charge +1, except in Ga-rich films with no In.", "r²SCAN": -0.51, "LAK": -0.52, "HSE06": -0.55}, {"member": "cell 7, site 77, O 119 (GaZn3)", "note": "Its form lies over another that a wider search found at its site. Its form is of a sort that in HSE06 is almost never as stable as charge +1, except in Ga-rich films with no In.", "r²SCAN": 0.05, "LAK": -0.01, "HSE06": 0.01}, {"member": "cell 8, site 117, O 93 (In2Ga)", "note": "Its form is of a sort that in HSE06 is almost never as stable as charge +1, except in Ga-rich films with no In.", "r²SCAN": 0.29, "LAK": 0.27, "HSE06": 0.33}, {"member": "cell 8, site 75, O 108 (GaZn2)", "note": "Its form is of a sort that in HSE06 is almost never as stable as charge +1, except in Ga-rich films with no In.", "r²SCAN": -0.37, "LAK": -0.39, "HSE06": -0.4}, {"member": "cell 8, site 78, O 153 (Ga2Zn)", "note": "Its form is shallow in r²SCAN, and may ionise in a larger cell. Its form lies over another that a wider search found at its site. Its form is of a sort that in HSE06 is almost never as stable as charge +1, except in Ga-rich films with no In.", "r²SCAN": -0.88, "HSE06": -0.93}]}, {"quantity": "the O 1s shift of the most changed O within 4 Å at charge +1, with the hole, in eV", "methods_and_checks": ["Plane-wave PAW DFT in VASP 6.6.1, with the potentials In_d, Ga_d_GW, Zn, O and H, at 450 eV, in a periodic amorphous cell of about 72 metal atoms, made self-consistent at the one k-point (¼, ¼, ¼). Each run begins with a rough one in PBEsol, which in a charged cell gives a BRMIX warning, as it starts from neutral atoms. Every run is a single point at a structure that r²SCAN relaxed in our DFT code, in a cell that a learned potential had quenched. A defect's structure is a minimum from a search about one site. It needn't be the lowest there, nor its charge the stable one. The cell has one defect for about 100 O, and a uniform background cancels any charge. Its O are matched to the perfect film's by the least movement, which also names any vacant site, and a distance from the defect is from the nearest of that site and its H. r²SCAN and LAK are meta-GGAs, and HSE06 is a screened hybrid. A shift is a core electron's binding energy, as XPS sees it, less its element's mean in the perfect cell. An initial-state shift has no hole, and is that of the depth of r²SCAN's 1s level, for the metals too. A shift with the hole comes from the cost in total energy of taking an electron from one atom's O 1s, In 3d, Ga 2p or Zn 2p shell and out of the cell, while the valence electrons relax, without spin, and the atoms and the other core electrons are held. That cost less the 1s level's depth is set against its mean over eight O, or two atoms of that metal, drawn at random from the perfect cell, and the difference is added to the initial-state shift. A defect's cell is aligned with the perfect one on the levels of the half of the atoms that lie furthest from the defect. The atoms described are any hydroxyl's O, the nearest metal to any H on metal and, where electrons are trapped, the nearby metal or pair of metals whose spheres gain most s electrons in r²SCAN. Beside an H, those must also match the metals that hold the electrons in our DFT code. If that leaves no O or no metal, the most changed one is added, which is that within 4 Å whose 1s level the defect moves most, up or down. In, Ga and Zn count as bonded to O within 2.65, 2.35 and 2.5 Å, and to H within 2.45, 2.2 and 2.25, and H to O within 1.3. An initial-state shift can have the wrong sign beside a defect: in our first 450 or so defects, r²SCAN's hole added 0.4 to 1.0 eV at a hydroxyl, and took 0.3 to 1.0 eV from a metal with trapped electrons, 0.2 ± 0.1 from a hydride's metal and 0.1 ± 0.2 from an O beside a vacancy. Beside a charged defect that was alone, with no free carriers, the shifts would be roughly 0.2 eV higher for each positive charge and lower for each negative one, which can be 100% of them, and that isn't added. The few drawn atoms leave the zero of the shifts with a hole unsure by about 0.04 eV, or 8% of a shift of 0.5 eV. In five defects' cells, a cutoff of 600 eV or four k-points moved r²SCAN's shifts by at most 0.01 eV, or 2% of their mean size. Between gases, such shifts were within about 5% of those of PySCF with all electrons, though each metal had only two or three gases. No larger cell was tried, and no second code has repeated a film. Against hydroxyls' measured O 1s shifts in eight crystalline hydroxides and oxyhydroxides, r²SCAN's were 14% (0.16 eV) off on average, mostly too small, which passes our bar of 25%. LAK's and HSE06's were 12% off. In amorphous InGaZnO₄, ZnGa₂O₄ and ZnAl₂O₄, seven separations of O 1s from a metal's line, less the same in that metal's own oxide, were 92% (0.23 eV) off in r²SCAN, which misses that bar, though the sources themselves scatter by 0.1 to 0.3 eV. The shifts of metal–metal bonds in GaSe and InSe had the right sign and were 33% too small, but are too few for a test. No shift at a vacancy or a hydride was checked."], "members": [{"member": "cell 1, site 110, O 126 (In2Ga)", "r²SCAN": 0.25, "LAK": 0.29, "HSE06": 0.29}, {"r²SCAN": 0.3, "LAK": 0.29}, {"member": "cell 1, site 167, O 163 (InGa2)", "r²SCAN": 0.73, "LAK": 0.77, "HSE06": 0.76}, {"member": "cell 2, site 101, O 133 (InGaZn)", "note": "Its form relaxes to another structure in HSE06."}, {"member": "cell 2, site 117, O 74 (Ga2Zn2)", "note": "Its form lies over another that a wider search found at its site.", "r²SCAN": 0.73, "LAK": 0.72, "HSE06": 0.75}, {"member": "cell 2, site 87, O 102 (In2Zn2)", "LAK": 0.08, "HSE06": 0.09}, {"member": "cell 3, site 140, O 159 (GaZn2)", "note": "Its form lies over another that a wider search found at its site.", "r²SCAN": 0.29, "HSE06": 0.29}, {"member": "cell 3, site 144, O 147 (InGa2)", "note": "Its form leaves a lasting rearrangement of the film.", "r²SCAN": -0.27}, {"member": "cell 3, site 156, O 103 (InGaZn)", "note": "Its form leaves a lasting rearrangement of the film. Its form relaxes to another structure in HSE06.", "r²SCAN": 1.01, "LAK": 1.03, "HSE06": 1.09}, {"member": "cell 4, site 124, O 97 (InZn2)", "note": "Its form leaves a lasting rearrangement of the film.", "r²SCAN": -0.62, "LAK": -0.65, "HSE06": -0.66}, {"r²SCAN": 0.32, "LAK": 0.32, "HSE06": 0.32}, {"note": "Its form leaves a lasting rearrangement of the film."}, {"member": "cell 5, site 109, O 87 (InGaZn)", "r²SCAN": 0.16, "LAK": 0.17, "HSE06": 0.2}, {"member": "cell 5, site 151, O 94 (GaZn2)", "r²SCAN": 0.2, "LAK": 0.22, "HSE06": 0.23}, {"member": "cell 5, site 98, O 145 (In3Ga)", "note": "Its form relaxes to another structure in HSE06.", "LAK": 0.15, "HSE06": 0.19}, {"member": "cell 6, site 159, O 79 (In3Ga)", "r²SCAN": 0.17, "LAK": 0.19, "HSE06": 0.17}, {"member": "cell 6, site 162, O 89 (GaZn2)", "r²SCAN": 0.93, "LAK": 0.91}, {"member": "cell 6, site 94, O 121 (InGaZn)", "r²SCAN": 0.78, "LAK": 0.8, "HSE06": 0.79}, {"member": "cell 7, site 102, O 107 (InGaZn)", "r²SCAN": -0.87}, {"member": "cell 7, site 142, O 166 (InGaZn)", "r²SCAN": 0.41, "LAK": 0.4, "HSE06": 0.41}, {"member": "cell 7, site 77, O 97 (Ga2Zn2)", "r²SCAN": 0.69, "LAK": 0.69, "HSE06": 0.7}, {"member": "cell 8, site 117, O 134 (Zn3)", "note": "Its form leaves a lasting rearrangement of the film.", "r²SCAN": -0.3, "LAK": -0.32, "HSE06": -0.36}, {"member": "cell 8, site 75, O 108 (GaZn2)", "HSE06": -0.38}, {"member": "cell 8, site 78, O 146 (GaZn3)", "note": "Its form leaves a lasting rearrangement of the film.", "HSE06": 0.95}]}, {"quantity": "the Ga 2p shift of a metal with a share of the trapped electrons at charge −1 (with two electrons trapped on metals), with the hole, in eV", "methods_and_checks": ["Plane-wave PAW DFT in VASP 6.6.1, with the potentials In_d, Ga_d_GW, Zn, O and H, at 450 eV, in a periodic amorphous cell of about 72 metal atoms, made self-consistent at the one k-point (¼, ¼, ¼). Each run begins with a rough one in PBEsol, which in a charged cell gives a BRMIX warning, as it starts from neutral atoms. Every run is a single point at a structure that r²SCAN relaxed in our DFT code, in a cell that a learned potential had quenched. A defect's structure is a minimum from a search about one site. It needn't be the lowest there, nor its charge the stable one. The cell has one defect for about 100 O, and a uniform background cancels any charge. Its O are matched to the perfect film's by the least movement, which also names any vacant site, and a distance from the defect is from the nearest of that site and its H. r²SCAN and LAK are meta-GGAs, and HSE06 is a screened hybrid. A shift is a core electron's binding energy, as XPS sees it, less its element's mean in the perfect cell. An initial-state shift has no hole, and is that of the depth of r²SCAN's 1s level, for the metals too. A shift with the hole comes from the cost in total energy of taking an electron from one atom's O 1s, In 3d, Ga 2p or Zn 2p shell and out of the cell, while the valence electrons relax, without spin, and the atoms and the other core electrons are held. That cost less the 1s level's depth is set against its mean over eight O, or two atoms of that metal, drawn at random from the perfect cell, and the difference is added to the initial-state shift. A defect's cell is aligned with the perfect one on the levels of the half of the atoms that lie furthest from the defect. The atoms described are any hydroxyl's O, the nearest metal to any H on metal and, where electrons are trapped, the nearby metal or pair of metals whose spheres gain most s electrons in r²SCAN. Beside an H, those must also match the metals that hold the electrons in our DFT code. If that leaves no O or no metal, the most changed one is added, which is that within 4 Å whose 1s level the defect moves most, up or down. In, Ga and Zn count as bonded to O within 2.65, 2.35 and 2.5 Å, and to H within 2.45, 2.2 and 2.25, and H to O within 1.3. An initial-state shift can have the wrong sign beside a defect: in our first 450 or so defects, r²SCAN's hole added 0.4 to 1.0 eV at a hydroxyl, and took 0.3 to 1.0 eV from a metal with trapped electrons, 0.2 ± 0.1 from a hydride's metal and 0.1 ± 0.2 from an O beside a vacancy. Beside a charged defect that was alone, with no free carriers, the shifts would be roughly 0.2 eV higher for each positive charge and lower for each negative one, which can be 100% of them, and that isn't added. The few drawn atoms leave the zero of the shifts with a hole unsure by about 0.04 eV, or 8% of a shift of 0.5 eV. In five defects' cells, a cutoff of 600 eV or four k-points moved r²SCAN's shifts by at most 0.01 eV, or 2% of their mean size. Between gases, such shifts were within about 5% of those of PySCF with all electrons, though each metal had only two or three gases. No larger cell was tried, and no second code has repeated a film. Against hydroxyls' measured O 1s shifts in eight crystalline hydroxides and oxyhydroxides, r²SCAN's were 14% (0.16 eV) off on average, mostly too small, which passes our bar of 25%. LAK's and HSE06's were 12% off. In amorphous InGaZnO₄, ZnGa₂O₄ and ZnAl₂O₄, seven separations of O 1s from a metal's line, less the same in that metal's own oxide, were 92% (0.23 eV) off in r²SCAN, which misses that bar, though the sources themselves scatter by 0.1 to 0.3 eV. The shifts of metal–metal bonds in GaSe and InSe had the right sign and were 33% too small, but are too few for a test. No shift at a vacancy or a hydride was checked."], "members": [{"note": "Its form lies over another that a wider search found at its site. Its form is of a sort that in HSE06 is almost never as stable as charge +1, except in Ga-rich films with no In.", "r²SCAN": -0.77, "LAK": -0.79, "HSE06": -0.83}, {"note": "Its form is of a sort that in HSE06 is almost never as stable as charge +1, except in Ga-rich films with no In."}, {"member": "cell 3, site 156, Ga 27 (3 O)", "note": "Its form lies over another that a wider search found at its site. Its form is of a sort that in HSE06 is almost never as stable as charge +1, except in Ga-rich films with no In.", "r²SCAN": -0.41, "LAK": -0.41, "HSE06": -0.44}, {"member": "cell 4, site 93, Ga 38 (3 O)", "note": "Its form is shallow in r²SCAN, and may ionise in a larger cell. Its form lies over another that a wider search found at its site. Its form is of a sort that in HSE06 is almost never as stable as charge +1, except in Ga-rich films with no In.", "r²SCAN": -0.47, "LAK": -0.52, "HSE06": -0.5}, {"member": "cell 5, site 151, Ga 42 (3 O)", "note": "Its form is of a sort that in HSE06 is almost never as stable as charge +1, except in Ga-rich films with no In.", "r²SCAN": -0.48, "LAK": -0.45, "HSE06": -0.55}, {"member": "cell 5, site 98, from a later search, Ga 32 (3 O)", "note": "Its form is shallow in r²SCAN, and may ionise in a larger cell. Its form is of a sort that in HSE06 is almost never as stable as charge +1, except in Ga-rich films with no In.", "r²SCAN": -0.66, "LAK": -0.67, "HSE06": -0.76}, {"member": "cell 6, site 162, Ga 31 (3 O)", "note": "Its form lies over another that a wider search found at its site. Its form is of a sort that in HSE06 is almost never as stable as charge +1, except in Ga-rich films with no In.", "r²SCAN": -0.8, "LAK": -0.83, "HSE06": -0.85}, {"member": "cell 7, site 142, from a later search, Ga 37 (3 O)", "note": "Its form is of a sort that in HSE06 is almost never as stable as charge +1, except in Ga-rich films with no In.", "r²SCAN": -0.36, "LAK": -0.39, "HSE06": -0.39}, {"member": "cell 7, site 142, from a later search, Ga 41 (3 O)", "note": "Its form is of a sort that in HSE06 is almost never as stable as charge +1, except in Ga-rich films with no In.", "r²SCAN": -0.47, "HSE06": -0.52}, {"member": "cell 8, site 75, Ga 25 (2 O and 1 H)", "note": "Its form is of a sort that in HSE06 is almost never as stable as charge +1, except in Ga-rich films with no In.", "r²SCAN": -0.03, "LAK": -0.04, "HSE06": -0.01}, {"member": "cell 8, site 78, Ga 43 (3 O)", "note": "Its form is shallow in r²SCAN, and may ionise in a larger cell. Its form lies over another that a wider search found at its site. Its form is of a sort that in HSE06 is almost never as stable as charge +1, except in Ga-rich films with no In.", "r²SCAN": -0.71, "LAK": -0.71, "HSE06": -0.77}]}, {"quantity": "the Zn 2p shift of the nearest metal to an H on metal at charge −1 (with two electrons trapped on metals), with the hole, in eV", "methods_and_checks": ["Plane-wave PAW DFT in VASP 6.6.1, with the potentials In_d, Ga_d_GW, Zn, O and H, at 450 eV, in a periodic amorphous cell of about 72 metal atoms, made self-consistent at the one k-point (¼, ¼, ¼). Each run begins with a rough one in PBEsol, which in a charged cell gives a BRMIX warning, as it starts from neutral atoms. Every run is a single point at a structure that r²SCAN relaxed in our DFT code, in a cell that a learned potential had quenched. A defect's structure is a minimum from a search about one site. It needn't be the lowest there, nor its charge the stable one. The cell has one defect for about 100 O, and a uniform background cancels any charge. Its O are matched to the perfect film's by the least movement, which also names any vacant site, and a distance from the defect is from the nearest of that site and its H. r²SCAN and LAK are meta-GGAs, and HSE06 is a screened hybrid. A shift is a core electron's binding energy, as XPS sees it, less its element's mean in the perfect cell. An initial-state shift has no hole, and is that of the depth of r²SCAN's 1s level, for the metals too. A shift with the hole comes from the cost in total energy of taking an electron from one atom's O 1s, In 3d, Ga 2p or Zn 2p shell and out of the cell, while the valence electrons relax, without spin, and the atoms and the other core electrons are held. That cost less the 1s level's depth is set against its mean over eight O, or two atoms of that metal, drawn at random from the perfect cell, and the difference is added to the initial-state shift. A defect's cell is aligned with the perfect one on the levels of the half of the atoms that lie furthest from the defect. The atoms described are any hydroxyl's O, the nearest metal to any H on metal and, where electrons are trapped, the nearby metal or pair of metals whose spheres gain most s electrons in r²SCAN. Beside an H, those must also match the metals that hold the electrons in our DFT code. If that leaves no O or no metal, the most changed one is added, which is that within 4 Å whose 1s level the defect moves most, up or down. In, Ga and Zn count as bonded to O within 2.65, 2.35 and 2.5 Å, and to H within 2.45, 2.2 and 2.25, and H to O within 1.3. An initial-state shift can have the wrong sign beside a defect: in our first 450 or so defects, r²SCAN's hole added 0.4 to 1.0 eV at a hydroxyl, and took 0.3 to 1.0 eV from a metal with trapped electrons, 0.2 ± 0.1 from a hydride's metal and 0.1 ± 0.2 from an O beside a vacancy. Beside a charged defect that was alone, with no free carriers, the shifts would be roughly 0.2 eV higher for each positive charge and lower for each negative one, which can be 100% of them, and that isn't added. The few drawn atoms leave the zero of the shifts with a hole unsure by about 0.04 eV, or 8% of a shift of 0.5 eV. In five defects' cells, a cutoff of 600 eV or four k-points moved r²SCAN's shifts by at most 0.01 eV, or 2% of their mean size. Between gases, such shifts were within about 5% of those of PySCF with all electrons, though each metal had only two or three gases. No larger cell was tried, and no second code has repeated a film. Against hydroxyls' measured O 1s shifts in eight crystalline hydroxides and oxyhydroxides, r²SCAN's were 14% (0.16 eV) off on average, mostly too small, which passes our bar of 25%. LAK's and HSE06's were 12% off. In amorphous InGaZnO₄, ZnGa₂O₄ and ZnAl₂O₄, seven separations of O 1s from a metal's line, less the same in that metal's own oxide, were 92% (0.23 eV) off in r²SCAN, which misses that bar, though the sources themselves scatter by 0.1 to 0.3 eV. The shifts of metal–metal bonds in GaSe and InSe had the right sign and were 33% too small, but are too few for a test. No shift at a vacancy or a hydride was checked."], "members": [{"note": "Its form lies over another that a wider search found at its site. Its form is of a sort that in HSE06 is almost never as stable as charge +1, except in Ga-rich films with no In.", "r²SCAN": 0.07, "LAK": 0.05, "HSE06": 0.01}, {"note": "Its form is of a sort that in HSE06 is almost never as stable as charge +1, except in Ga-rich films with no In.", "LAK": -0.3}, {"member": "cell 2, site 117, Zn 54 (3 O and 1 H)", "note": "Its form is shallow in r²SCAN, and may ionise in a larger cell. Its form lies over another that a wider search found at its site. Its form is of a sort that in HSE06 is almost never as stable as charge +1, except in Ga-rich films with no In.", "r²SCAN": -0.53, "LAK": -0.59, "HSE06": -0.63}, {"member": "cell 2, site 117, from a later search, Zn 54 (3 O and 1 H)", "note": "Its form is of a sort that in HSE06 is almost never as stable as charge +1, except in Ga-rich films with no In.", "r²SCAN": -0.15, "LAK": -0.24, "HSE06": -0.19}, {"member": "cell 2, site 87, Zn 63 (3 O and 1 H)", "note": "Its form lies over another that a wider search found at its site. Its form is of a sort that in HSE06 is almost never as stable as charge +1, except in Ga-rich films with no In.", "LAK": 0.17}, {"member": "cell 2, site 87, from a later search, Zn 63 (3 O and 1 H)", "note": "Its form is shallow in r²SCAN, and may ionise in a larger cell. Its form is of a sort that in HSE06 is almost never as stable as charge +1, except in Ga-rich films with no In.", "r²SCAN": -0.22, "LAK": -0.27, "HSE06": -0.27}, {"member": "cell 3, site 144, Zn 54 (3 O and 1 H)", "note": "Its form is of a sort that in HSE06 is almost never as stable as charge +1, except in Ga-rich films with no In.", "LAK": 0.52, "HSE06": 0.48}, {"member": "cell 3, site 156, Zn 61 (3 O and 1 H)", "note": "Its form lies over another that a wider search found at its site. Its form is of a sort that in HSE06 is almost never as stable as charge +1, except in Ga-rich films with no In.", "r²SCAN": 0.03, "LAK": -0.01, "HSE06": -0.04}, {"member": "cell 4, site 124, Zn 52 (3 O and 1 H)", "note": "Its form is shallow in r²SCAN, and may ionise in a larger cell. Its form is of a sort that in HSE06 is almost never as stable as charge +1, except in Ga-rich films with no In.", "r²SCAN": -0.13, "LAK": -0.13, "HSE06": -0.15}, {"member": "cell 7, site 142, from a later search, Zn 58 (3 O and 1 H)", "note": "Its form is of a sort that in HSE06 is almost never as stable as charge +1, except in Ga-rich films with no In.", "r²SCAN": -0.47, "LAK": -0.47, "HSE06": -0.58}, {"member": "cell 8, site 117, Zn 62 (2 O and 1 H)", "note": "Its form is of a sort that in HSE06 is almost never as stable as charge +1, except in Ga-rich films with no In.", "r²SCAN": 0.57, "LAK": 0.54, "HSE06": 0.55}, {"member": "cell 8, site 78, Zn 66 (3 O and 1 H)", "note": "Its form is shallow in r²SCAN, and may ionise in a larger cell. Its form lies over another that a wider search found at its site. Its form is of a sort that in HSE06 is almost never as stable as charge +1, except in Ga-rich films with no In.", "r²SCAN": -0.22, "HSE06": -0.25}]}, {"quantity": "the Zn 2p shift of the nearest metal to an H on metal at charge +1, with the hole, in eV", "methods_and_checks": ["Plane-wave PAW DFT in VASP 6.6.1, with the potentials In_d, Ga_d_GW, Zn, O and H, at 450 eV, in a periodic amorphous cell of about 72 metal atoms, made self-consistent at the one k-point (¼, ¼, ¼). Each run begins with a rough one in PBEsol, which in a charged cell gives a BRMIX warning, as it starts from neutral atoms. Every run is a single point at a structure that r²SCAN relaxed in our DFT code, in a cell that a learned potential had quenched. A defect's structure is a minimum from a search about one site. It needn't be the lowest there, nor its charge the stable one. The cell has one defect for about 100 O, and a uniform background cancels any charge. Its O are matched to the perfect film's by the least movement, which also names any vacant site, and a distance from the defect is from the nearest of that site and its H. r²SCAN and LAK are meta-GGAs, and HSE06 is a screened hybrid. A shift is a core electron's binding energy, as XPS sees it, less its element's mean in the perfect cell. An initial-state shift has no hole, and is that of the depth of r²SCAN's 1s level, for the metals too. A shift with the hole comes from the cost in total energy of taking an electron from one atom's O 1s, In 3d, Ga 2p or Zn 2p shell and out of the cell, while the valence electrons relax, without spin, and the atoms and the other core electrons are held. That cost less the 1s level's depth is set against its mean over eight O, or two atoms of that metal, drawn at random from the perfect cell, and the difference is added to the initial-state shift. A defect's cell is aligned with the perfect one on the levels of the half of the atoms that lie furthest from the defect. The atoms described are any hydroxyl's O, the nearest metal to any H on metal and, where electrons are trapped, the nearby metal or pair of metals whose spheres gain most s electrons in r²SCAN. Beside an H, those must also match the metals that hold the electrons in our DFT code. If that leaves no O or no metal, the most changed one is added, which is that within 4 Å whose 1s level the defect moves most, up or down. In, Ga and Zn count as bonded to O within 2.65, 2.35 and 2.5 Å, and to H within 2.45, 2.2 and 2.25, and H to O within 1.3. An initial-state shift can have the wrong sign beside a defect: in our first 450 or so defects, r²SCAN's hole added 0.4 to 1.0 eV at a hydroxyl, and took 0.3 to 1.0 eV from a metal with trapped electrons, 0.2 ± 0.1 from a hydride's metal and 0.1 ± 0.2 from an O beside a vacancy. Beside a charged defect that was alone, with no free carriers, the shifts would be roughly 0.2 eV higher for each positive charge and lower for each negative one, which can be 100% of them, and that isn't added. The few drawn atoms leave the zero of the shifts with a hole unsure by about 0.04 eV, or 8% of a shift of 0.5 eV. In five defects' cells, a cutoff of 600 eV or four k-points moved r²SCAN's shifts by at most 0.01 eV, or 2% of their mean size. Between gases, such shifts were within about 5% of those of PySCF with all electrons, though each metal had only two or three gases. No larger cell was tried, and no second code has repeated a film. Against hydroxyls' measured O 1s shifts in eight crystalline hydroxides and oxyhydroxides, r²SCAN's were 14% (0.16 eV) off on average, mostly too small, which passes our bar of 25%. LAK's and HSE06's were 12% off. In amorphous InGaZnO₄, ZnGa₂O₄ and ZnAl₂O₄, seven separations of O 1s from a metal's line, less the same in that metal's own oxide, were 92% (0.23 eV) off in r²SCAN, which misses that bar, though the sources themselves scatter by 0.1 to 0.3 eV. The shifts of metal–metal bonds in GaSe and InSe had the right sign and were 33% too small, but are too few for a test. No shift at a vacancy or a hydride was checked."], "members": [{"r²SCAN": 0.15, "LAK": 0.16}, {"member": "cell 1, site 167, Zn 51 (3 O and 1 H)", "r²SCAN": 0.87, "LAK": 0.91, "HSE06": 0.9}, {"member": "cell 3, site 144, Zn 54 (3 O and 1 H)", "note": "Its form leaves a lasting rearrangement of the film.", "LAK": 0.43, "HSE06": 0.45}, {"member": "cell 4, site 95, Zn 66 (3 O and 1 H)", "note": "Its form leaves a lasting rearrangement of the film.", "HSE06": 0.3}, {"member": "cell 5, site 98, Zn 48 (3 O and 1 H)", "note": "Its form relaxes to another structure in HSE06.", "r²SCAN": 0.0, "LAK": -0.02, "HSE06": -0.01}, {"member": "cell 6, site 162, Zn 53 (4 O and 1 H)", "r²SCAN": 0.29, "LAK": 0.29}, {"member": "cell 8, site 117, Zn 59 (3 O and 1 H)", "note": "Its form leaves a lasting rearrangement of the film.", "r²SCAN": 0.16, "HSE06": 0.19}]}, {"quantity": "the Zn 2p shift of a metal with a share of the trapped electrons at charge −1 (with two electrons trapped on metals), with the hole, in eV", "methods_and_checks": ["Plane-wave PAW DFT in VASP 6.6.1, with the potentials In_d, Ga_d_GW, Zn, O and H, at 450 eV, in a periodic amorphous cell of about 72 metal atoms, made self-consistent at the one k-point (¼, ¼, ¼). Each run begins with a rough one in PBEsol, which in a charged cell gives a BRMIX warning, as it starts from neutral atoms. Every run is a single point at a structure that r²SCAN relaxed in our DFT code, in a cell that a learned potential had quenched. A defect's structure is a minimum from a search about one site. It needn't be the lowest there, nor its charge the stable one. The cell has one defect for about 100 O, and a uniform background cancels any charge. Its O are matched to the perfect film's by the least movement, which also names any vacant site, and a distance from the defect is from the nearest of that site and its H. r²SCAN and LAK are meta-GGAs, and HSE06 is a screened hybrid. A shift is a core electron's binding energy, as XPS sees it, less its element's mean in the perfect cell. An initial-state shift has no hole, and is that of the depth of r²SCAN's 1s level, for the metals too. A shift with the hole comes from the cost in total energy of taking an electron from one atom's O 1s, In 3d, Ga 2p or Zn 2p shell and out of the cell, while the valence electrons relax, without spin, and the atoms and the other core electrons are held. That cost less the 1s level's depth is set against its mean over eight O, or two atoms of that metal, drawn at random from the perfect cell, and the difference is added to the initial-state shift. A defect's cell is aligned with the perfect one on the levels of the half of the atoms that lie furthest from the defect. The atoms described are any hydroxyl's O, the nearest metal to any H on metal and, where electrons are trapped, the nearby metal or pair of metals whose spheres gain most s electrons in r²SCAN. Beside an H, those must also match the metals that hold the electrons in our DFT code. If that leaves no O or no metal, the most changed one is added, which is that within 4 Å whose 1s level the defect moves most, up or down. In, Ga and Zn count as bonded to O within 2.65, 2.35 and 2.5 Å, and to H within 2.45, 2.2 and 2.25, and H to O within 1.3. An initial-state shift can have the wrong sign beside a defect: in our first 450 or so defects, r²SCAN's hole added 0.4 to 1.0 eV at a hydroxyl, and took 0.3 to 1.0 eV from a metal with trapped electrons, 0.2 ± 0.1 from a hydride's metal and 0.1 ± 0.2 from an O beside a vacancy. Beside a charged defect that was alone, with no free carriers, the shifts would be roughly 0.2 eV higher for each positive charge and lower for each negative one, which can be 100% of them, and that isn't added. The few drawn atoms leave the zero of the shifts with a hole unsure by about 0.04 eV, or 8% of a shift of 0.5 eV. In five defects' cells, a cutoff of 600 eV or four k-points moved r²SCAN's shifts by at most 0.01 eV, or 2% of their mean size. Between gases, such shifts were within about 5% of those of PySCF with all electrons, though each metal had only two or three gases. No larger cell was tried, and no second code has repeated a film. Against hydroxyls' measured O 1s shifts in eight crystalline hydroxides and oxyhydroxides, r²SCAN's were 14% (0.16 eV) off on average, mostly too small, which passes our bar of 25%. LAK's and HSE06's were 12% off. In amorphous InGaZnO₄, ZnGa₂O₄ and ZnAl₂O₄, seven separations of O 1s from a metal's line, less the same in that metal's own oxide, were 92% (0.23 eV) off in r²SCAN, which misses that bar, though the sources themselves scatter by 0.1 to 0.3 eV. The shifts of metal–metal bonds in GaSe and InSe had the right sign and were 33% too small, but are too few for a test. No shift at a vacancy or a hydride was checked."], "members": [{"note": "Its form lies over another that a wider search found at its site. Its form is of a sort that in HSE06 is almost never as stable as charge +1, except in Ga-rich films with no In.", "r²SCAN": -0.06, "LAK": -0.03, "HSE06": -0.13}, {"note": "Its form is of a sort that in HSE06 is almost never as stable as charge +1, except in Ga-rich films with no In.", "LAK": -0.06}, {"member": "cell 1, site 167, Zn 51 (2 O and 1 H)", "note": "Its form is of a sort that in HSE06 is almost never as stable as charge +1, except in Ga-rich films with no In.", "r²SCAN": 0.62, "LAK": 0.62, "HSE06": 0.61}, {"member": "cell 5, site 151, Zn 70 (3 O)", "note": "Its form is of a sort that in HSE06 is almost never as stable as charge +1, except in Ga-rich films with no In.", "r²SCAN": -0.43, "LAK": -0.5}, {"member": "cell 5, site 98, from a later search, Zn 48 (3 O)", "note": "Its form is shallow in r²SCAN, and may ionise in a larger cell. Its form is of a sort that in HSE06 is almost never as stable as charge +1, except in Ga-rich films with no In.", "r²SCAN": -0.54, "LAK": -0.6, "HSE06": -0.63}, {"member": "cell 6, site 162, Zn 53 (2 O and 1 H)", "note": "Its form lies over another that a wider search found at its site. Its form is of a sort that in HSE06 is almost never as stable as charge +1, except in Ga-rich films with no In.", "r²SCAN": 0.33}, {"member": "cell 6, site 162, from a later search, Zn 53 (2 O and 1 H)", "note": "Its form lies over another that a wider search found at its site. Its form is of a sort that in HSE06 is almost never as stable as charge +1, except in Ga-rich films with no In.", "r²SCAN": 0.27, "LAK": 0.19, "HSE06": 0.22}, {"member": "cell 7, site 77, Zn 57 (3 O)", "note": "Its form lies over another that a wider search found at its site. Its form is of a sort that in HSE06 is almost never as stable as charge +1, except in Ga-rich films with no In.", "r²SCAN": -0.2, "HSE06": -0.27}, {"member": "cell 8, site 117, Zn 54 (3 O)", "note": "Its form is of a sort that in HSE06 is almost never as stable as charge +1, except in Ga-rich films with no In.", "r²SCAN": 0.14}, {"member": "cell 8, site 117, Zn 67 (2 O)", "note": "Its form is of a sort that in HSE06 is almost never as stable as charge +1, except in Ga-rich films with no In.", "r²SCAN": 0.15}, {"member": "cell 8, site 78, Zn 64 (3 O)", "note": "Its form is shallow in r²SCAN, and may ionise in a larger cell. Its form lies over another that a wider search found at its site. Its form is of a sort that in HSE06 is almost never as stable as charge +1, except in Ga-rich films with no In.", "r²SCAN": -0.05, "LAK": -0.06, "HSE06": -0.1}]}, {"quantity": "the In 3d shift of the nearest metal to an H on metal at charge +1, with the hole, in eV", "methods_and_checks": ["Plane-wave PAW DFT in VASP 6.6.1, with the potentials In_d, Ga_d_GW, Zn, O and H, at 450 eV, in a periodic amorphous cell of about 72 metal atoms, made self-consistent at the one k-point (¼, ¼, ¼). Each run begins with a rough one in PBEsol, which in a charged cell gives a BRMIX warning, as it starts from neutral atoms. Every run is a single point at a structure that r²SCAN relaxed in our DFT code, in a cell that a learned potential had quenched. A defect's structure is a minimum from a search about one site. It needn't be the lowest there, nor its charge the stable one. The cell has one defect for about 100 O, and a uniform background cancels any charge. Its O are matched to the perfect film's by the least movement, which also names any vacant site, and a distance from the defect is from the nearest of that site and its H. r²SCAN and LAK are meta-GGAs, and HSE06 is a screened hybrid. A shift is a core electron's binding energy, as XPS sees it, less its element's mean in the perfect cell. An initial-state shift has no hole, and is that of the depth of r²SCAN's 1s level, for the metals too. A shift with the hole comes from the cost in total energy of taking an electron from one atom's O 1s, In 3d, Ga 2p or Zn 2p shell and out of the cell, while the valence electrons relax, without spin, and the atoms and the other core electrons are held. That cost less the 1s level's depth is set against its mean over eight O, or two atoms of that metal, drawn at random from the perfect cell, and the difference is added to the initial-state shift. A defect's cell is aligned with the perfect one on the levels of the half of the atoms that lie furthest from the defect. The atoms described are any hydroxyl's O, the nearest metal to any H on metal and, where electrons are trapped, the nearby metal or pair of metals whose spheres gain most s electrons in r²SCAN. Beside an H, those must also match the metals that hold the electrons in our DFT code. If that leaves no O or no metal, the most changed one is added, which is that within 4 Å whose 1s level the defect moves most, up or down. In, Ga and Zn count as bonded to O within 2.65, 2.35 and 2.5 Å, and to H within 2.45, 2.2 and 2.25, and H to O within 1.3. An initial-state shift can have the wrong sign beside a defect: in our first 450 or so defects, r²SCAN's hole added 0.4 to 1.0 eV at a hydroxyl, and took 0.3 to 1.0 eV from a metal with trapped electrons, 0.2 ± 0.1 from a hydride's metal and 0.1 ± 0.2 from an O beside a vacancy. Beside a charged defect that was alone, with no free carriers, the shifts would be roughly 0.2 eV higher for each positive charge and lower for each negative one, which can be 100% of them, and that isn't added. The few drawn atoms leave the zero of the shifts with a hole unsure by about 0.04 eV, or 8% of a shift of 0.5 eV. In five defects' cells, a cutoff of 600 eV or four k-points moved r²SCAN's shifts by at most 0.01 eV, or 2% of their mean size. Between gases, such shifts were within about 5% of those of PySCF with all electrons, though each metal had only two or three gases. No larger cell was tried, and no second code has repeated a film. Against hydroxyls' measured O 1s shifts in eight crystalline hydroxides and oxyhydroxides, r²SCAN's were 14% (0.16 eV) off on average, mostly too small, which passes our bar of 25%. LAK's and HSE06's were 12% off. In amorphous InGaZnO₄, ZnGa₂O₄ and ZnAl₂O₄, seven separations of O 1s from a metal's line, less the same in that metal's own oxide, were 92% (0.23 eV) off in r²SCAN, which misses that bar, though the sources themselves scatter by 0.1 to 0.3 eV. The shifts of metal–metal bonds in GaSe and InSe had the right sign and were 33% too small, but are too few for a test. No shift at a vacancy or a hydride was checked."], "members": [{"member": "cell 2, site 117, In 7 (4 O and 1 H)", "note": "Its form lies over another that a wider search found at its site.", "r²SCAN": -0.05, "LAK": -0.07, "HSE06": -0.07}, {"member": "cell 2, site 87, In 1 (4 O and 1 H)", "r²SCAN": 0.41, "HSE06": 0.41}, {"member": "cell 4, site 124, In 0 (4 O and 1 H)", "note": "Its form leaves a lasting rearrangement of the film.", "r²SCAN": 0.03, "LAK": 0.03, "HSE06": 0.03}, {"member": "cell 6, site 94, In 6 (4 O and 1 H)", "r²SCAN": 0.13, "LAK": 0.1, "HSE06": 0.14}]}]}